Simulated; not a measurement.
{"material": "Ba in Cu at 650 K", "family": "solutes at the grain boundaries of a chip's metals", "design": {"metal": "Cu", "solute": "Ba", "kelvin": 650}, "subject": "A solute's segregation to high-angle grain boundaries of a metal", "method": "The DFT code: r²SCAN with PAW at 420 eV and Gaussian smearing of 0.2 eV, extrapolated to none, with spin where the host is Ni, and a starting spin on solutes that may keep one. One solute lies in a cube of 108 atoms, or at one of three high-angle boundaries in a periodic bicrystal of 88 to 100. The learned potential PET-OMat (or PET-MAD, for O and F in Ni) picks up to four sites at each, and DFT relaxes them. The boundaries' widths, the harmonic vibrations and the thermal expansion come from such a potential. White and Coghlan's isotherm combines the sites. Each energy is corrected, from DFT's stress, for the strain that the cell would release if the grain could swell or the boundary widen. The boundary's stiffness is the potential's.", "check_against_measurements": {"summary": "Fourteen pairs, eleven in Cu or Ni and one each in Al, Pt and Nb, were compared with tracer diffusion, Auger spectra, microanalysis and boundary energies (among them Divinski and co-workers' on Ag, Bi, Ge and Ni in Cu), whose methods can differ by 0.3 eV, and by 0.9 for Fe in Cu. The change between two solutes, which was tested only in Cu and Ni, was 0.28 eV off, against 0.46 for predicting no change (in Cu alone, 0.27 against 0.34), with 17 of 18 large changes in the right direction, and our values were on average 0.2 eV too strong, and up to 0.5, or 0.7 for Co in Nb, a metal that isn't offered because one of our boundaries in it is unsound. The measured values were about 0.6 of ours, so the error grows with the strength, and none stronger than −1.1 eV was checked outside Fe. In Fe, which isn't offered, ten pairs did worse than predicting no change (0.55 against 0.35). Six more pairs, whose measurements are probably only bounds, came out 0.2 to 0.7 eV stronger than those, and nothing checks a solute in Ag, the deepest site or the added volume. The clean boundaries' energies, which the reports print, failed a check against hot metals (0.92 J/m² in Cu, against 0.63).", "properties": {"free energy of segregation to the boundaries": {"bar": "missed, with an error in a change of 0.28 eV on the fourteen pairs that we picked after seeing the measurements and before calculating, which is just at the bar and beats the 0.46 of predicting no change, and of 0.47 eV, with 12 of 18 large changes in the right direction, under the rules as first written, where predicting no change gives 0.39", "least_change_taken_as_resolved": "0.55 eV"}}, "failed": {"a clean boundary's energy": "an error in a change of 0.60 in the logarithm, against a bar of 0.30 and 0.50 for predicting no change"}}, "limits": "Three ordered boundaries stand for a polycrystal's. The sites fill independently, so solutes neither attract nor repel one another, beyond their own images 7 to 10 Å away. Whether the solute would dissolve or precipitate isn't tested. A site is set aside if the boundary rebuilds around it and stays so without the solute. In the small cell one grain can slide about 1 Å towards a solute. Such sites are kept, and their number is rough. A solute with no preference comes out near −0.05 eV, since the sites that are counted can make several monolayers. A solute with spin starts from one state in each cell, and no lower one is sought. In test cells of non-magnetic metals, of which only Cu's had a grain boundary, other starts lowered none by more than 0.13 eV, except Co in Au (0.7 eV).", "values": [{"property": "volume that one dissolved atom adds", "value": 25.429, "unit": "Å³"}, {"property": "free energy of segregation to the boundaries", "value": -2.26, "unit": "eV"}, {"property": "segregation energy at the deepest site that was calculated", "value": -2.828, "unit": "eV"}], "free_energy_of_segregation_eV_by_kelvin": {"400": -2.3, "500": -2.283, "600": -2.267, "700": -2.252, "800": -2.238, "900": -2.224}, "report": "Cu is fcc here, with a = 3.577 Å and a bulk modulus of 163 GPa.\nIn the grain, Ba (in place of one Cu, 12 neighbours at 2.75 Å and the next at 3.58) changes the volume by +25.43 Å³, or +222% of one Cu atom's. The learned potential PET-OMat relaxed that cell, and r²SCAN relaxed it further.\nThe energy to move one Ba from the grain to each site, without vibrations, so that a negative one attracts it. The learned potential PET-OMat picked and first relaxed these sites, and r²SCAN in the DFT code relaxed them further wherever its forces asked for that. A site's number names a place in that clean boundary, and is the same for every solute in this metal. Its count can take in other sites that are nearly alike.\n  Σ5(210) tilt, clean 1.04 J/m² at 0 K:\n    -2.36 eV, counted as 7.0 sites/nm² (in place of one Cu, 0.1 Å from site 3, 12 neighbours at 2.84–2.91 Å and the next at 3.54)\n    -2.34 eV, counted as 7.0 sites/nm² (in place of one Cu, 0.5 Å from site 2, 18 neighbours at 2.78–3.67 Å and the next at 4.01)\n    -2.22 eV, counted as 7.0 sites/nm² (in place of one Cu, 0.6 Å from site 2, 15 neighbours at 2.77–3.22 Å and the next at 3.60)\n    Sites set aside, since the metal stayed rebuilt in the potential once the solute was gone: 7.\n  Σ9(221) tilt, clean 0.86 J/m² at 0 K:\n    -2.83 eV, counted as 4.3 sites/nm² (interstitial, with like sites only 2.53 Å apart, 16 neighbours at 2.79–3.47 Å and the next at 3.76)\n    -2.43 eV, counted as 5.2 sites/nm² (in place of one Cu, 1.2 Å from site 8, with like sites only 2.53 Å apart, 12 neighbours at 2.91–3.20 Å and the next at 3.50)\n    -1.98 eV, counted as 5.2 sites/nm² (in place of one Cu, 1.0 Å from site 11, with like sites only 2.51 Å apart, 16 neighbours at 2.83–3.54 Å and the next at 3.82)\n    Sites set aside, since the metal stayed rebuilt in the potential once the solute was gone: 8.\n  Σ5(100) twist, clean 0.87 J/m² at 0 K:\n    -2.64 eV, counted as 3.1 sites/nm² (in place of one Cu, with the grains slid, 25 neighbours at 2.86–3.89 Å and the next at 4.27)\n    -2.20 eV, counted as 12.5 sites/nm² (in place of one Cu, 0.3 Å from site 1, with like sites only 2.35 Å apart, 10 neighbours at 2.57–3.02 Å and the next at 3.18)\n    Sites set aside, since the metal stayed rebuilt in the potential once the solute was gone: 1.\nTo the three boundaries together, at 650 K and a quarter of a monolayer, the free energy of segregation is -2.26 eV. It would be -2.36 without the vibrations and thermal expansion, which are the learned potential's, on the structures that it relaxed.\nThe isotherm gives every solute a lone atom's energy, even on neighbouring sites. If only every second one could fill where like sites are marked as close, and no site but those listed, the free energy would be -2.19 eV.", "cells": [{"cell": "clean grain", "dft_version": "0.2.0", "k_mesh": [6, 6, 6], "energy_eV": -716173.368090774, "stress_GPa": [[-0.0239, 0.0, -0.0], [0.0, -0.0239, -0.0], [-0.0, -0.0, -0.0239]], "total_site_moment_bohr_magnetons": 0.0, "start_made_by": "the ideal lattice", "start_angstrom": {"symbols": ["Cu", "Cu", "Cu", "Cu", "Cu", "Cu", "Cu", "Cu", "Cu", "Cu", "Cu", "Cu", "Cu", "Cu", "Cu", "Cu", "Cu", "Cu", "Cu", "Cu", "Cu", "Cu", "Cu", "Cu", "Cu", "Cu", "Cu", "Cu", "Cu", "Cu", "Cu", "Cu", "Cu", "Cu", "Cu", "Cu", "Cu", "Cu", "Cu", "Cu", "Cu", "Cu", "Cu", "Cu", "Cu", "Cu", "Cu", "Cu", "Cu", "Cu", "Cu", "Cu", "Cu", "Cu", "Cu", "Cu", "Cu", "Cu", "Cu", "Cu", "Cu", "Cu", "Cu", "Cu", "Cu", "Cu", "Cu", "Cu", "Cu", "Cu", "Cu", "Cu", "Cu", "Cu", "Cu", "Cu", "Cu", "Cu", "Cu", "Cu", "Cu", "Cu", "Cu", "Cu", "Cu", "Cu", "Cu", "Cu", "Cu", "Cu", "Cu", "Cu", "Cu", "Cu", "Cu", "Cu", "Cu", "Cu", "Cu", "Cu", "Cu", "Cu", "Cu", "Cu", "Cu", "Cu", "Cu", "Cu"], "cell": [[10.7304, 0.0, 0.0], [0.0, 10.7304, 0.0], [0.0, 0.0, 10.7304]], "positions": [[0.0, 0.0, 0.0], [0.0, 1.7884, 1.7884], [1.7884, 0.0, 1.7884], [1.7884, 1.7884, 0.0], [0.0, 0.0, 3.5768], [0.0, 1.7884, 5.3652], [1.7884, 0.0, 5.3652], [1.7884, 1.7884, 3.5768], [0.0, 0.0, 7.1536], [0.0, 1.7884, 8.942], [1.7884, 0.0, 8.942], [1.7884, 1.7884, 7.1536], [0.0, 3.5768, 0.0], [0.0, 5.3652, 1.7884], [1.7884, 3.5768, 1.7884], [1.7884, 5.3652, 0.0], [0.0, 3.5768, 3.5768], [0.0, 5.3652, 5.3652], [1.7884, 3.5768, 5.3652], [1.7884, 5.3652, 3.5768], [0.0, 3.5768, 7.1536], [0.0, 5.3652, 8.942], [1.7884, 3.5768, 8.942], [1.7884, 5.3652, 7.1536], [0.0, 7.1536, 0.0], [0.0, 8.942, 1.7884], [1.7884, 7.1536, 1.7884], [1.7884, 8.942, 0.0], [0.0, 7.1536, 3.5768], [0.0, 8.942, 5.3652], [1.7884, 7.1536, 5.3652], [1.7884, 8.942, 3.5768], [0.0, 7.1536, 7.1536], [0.0, 8.942, 8.942], [1.7884, 7.1536, 8.942], [1.7884, 8.942, 7.1536], [3.5768, 0.0, 0.0], [3.5768, 1.7884, 1.7884], [5.3652, 0.0, 1.7884], [5.3652, 1.7884, 0.0], [3.5768, 0.0, 3.5768], [3.5768, 1.7884, 5.3652], [5.3652, 0.0, 5.3652], [5.3652, 1.7884, 3.5768], [3.5768, 0.0, 7.1536], [3.5768, 1.7884, 8.942], [5.3652, 0.0, 8.942], [5.3652, 1.7884, 7.1536], [3.5768, 3.5768, 0.0], [3.5768, 5.3652, 1.7884], [5.3652, 3.5768, 1.7884], [5.3652, 5.3652, 0.0], [3.5768, 3.5768, 3.5768], [3.5768, 5.3652, 5.3652], [5.3652, 3.5768, 5.3652], [5.3652, 5.3652, 3.5768], [3.5768, 3.5768, 7.1536], [3.5768, 5.3652, 8.942], [5.3652, 3.5768, 8.942], [5.3652, 5.3652, 7.1536], [3.5768, 7.1536, 0.0], [3.5768, 8.942, 1.7884], [5.3652, 7.1536, 1.7884], [5.3652, 8.942, 0.0], [3.5768, 7.1536, 3.5768], [3.5768, 8.942, 5.3652], [5.3652, 7.1536, 5.3652], [5.3652, 8.942, 3.5768], [3.5768, 7.1536, 7.1536], [3.5768, 8.942, 8.942], [5.3652, 7.1536, 8.942], [5.3652, 8.942, 7.1536], [7.1536, 0.0, 0.0], [7.1536, 1.7884, 1.7884], [8.942, 0.0, 1.7884], [8.942, 1.7884, 0.0], [7.1536, 0.0, 3.5768], [7.1536, 1.7884, 5.3652], [8.942, 0.0, 5.3652], [8.942, 1.7884, 3.5768], [7.1536, 0.0, 7.1536], [7.1536, 1.7884, 8.942], [8.942, 0.0, 8.942], [8.942, 1.7884, 7.1536], [7.1536, 3.5768, 0.0], [7.1536, 5.3652, 1.7884], [8.942, 3.5768, 1.7884], [8.942, 5.3652, 0.0], [7.1536, 3.5768, 3.5768], [7.1536, 5.3652, 5.3652], [8.942, 3.5768, 5.3652], [8.942, 5.3652, 3.5768], [7.1536, 3.5768, 7.1536], [7.1536, 5.3652, 8.942], [8.942, 3.5768, 8.942], [8.942, 5.3652, 7.1536], [7.1536, 7.1536, 0.0], [7.1536, 8.942, 1.7884], [8.942, 7.1536, 1.7884], [8.942, 8.942, 0.0], [7.1536, 7.1536, 3.5768], [7.1536, 8.942, 5.3652], [8.942, 7.1536, 5.3652], [8.942, 8.942, 3.5768], [7.1536, 7.1536, 7.1536], [7.1536, 8.942, 8.942], [8.942, 7.1536, 8.942], [8.942, 8.942, 7.1536]]}, "relaxed_by_dft_angstrom": {"symbols": ["Cu", "Cu", "Cu", "Cu", "Cu", "Cu", "Cu", "Cu", "Cu", "Cu", "Cu", "Cu", "Cu", "Cu", "Cu", "Cu", "Cu", "Cu", "Cu", "Cu", "Cu", "Cu", "Cu", "Cu", "Cu", "Cu", "Cu", "Cu", "Cu", "Cu", "Cu", "Cu", "Cu", "Cu", "Cu", "Cu", "Cu", "Cu", "Cu", "Cu", "Cu", "Cu", "Cu", "Cu", "Cu", "Cu", "Cu", "Cu", "Cu", "Cu", "Cu", "Cu", "Cu", "Cu", "Cu", "Cu", "Cu", "Cu", "Cu", "Cu", "Cu", "Cu", "Cu", "Cu", "Cu", "Cu", "Cu", "Cu", "Cu", "Cu", "Cu", "Cu", "Cu", "Cu", "Cu", "Cu", "Cu", "Cu", "Cu", "Cu", "Cu", "Cu", "Cu", "Cu", "Cu", "Cu", "Cu", "Cu", "Cu", "Cu", "Cu", "Cu", "Cu", "Cu", "Cu", "Cu", "Cu", "Cu", "Cu", "Cu", "Cu", "Cu", "Cu", "Cu", "Cu", "Cu", "Cu", "Cu"], "cell": [[10.7304, 0.0, 0.0], [0.0, 10.7304, 0.0], [0.0, 0.0, 10.7304]], "positions": [[-0.0, -0.0, -0.0], [-0.0, 1.7884, 1.7884], [1.7884, -0.0, 1.7884], [1.7884, 1.7884, -0.0], [-0.0, -0.0, 3.5768], [-0.0, 1.7884, 5.3652], [1.7884, -0.0, 5.3652], [1.7884, 1.7884, 3.5768], [-0.0, -0.0, 7.1536], [-0.0, 1.7884, 8.942], [1.7884, -0.0, 8.942], [1.7884, 1.7884, 7.1536], [-0.0, 3.5768, -0.0], [-0.0, 5.3652, 1.7884], [1.7884, 3.5768, 1.7884], [1.7884, 5.3652, -0.0], [-0.0, 3.5768, 3.5768], [-0.0, 5.3652, 5.3652], [1.7884, 3.5768, 5.3652], [1.7884, 5.3652, 3.5768], [-0.0, 3.5768, 7.1536], [-0.0, 5.3652, 8.942], [1.7884, 3.5768, 8.942], [1.7884, 5.3652, 7.1536], [-0.0, 7.1536, -0.0], [-0.0, 8.942, 1.7884], [1.7884, 7.1536, 1.7884], [1.7884, 8.942, -0.0], [-0.0, 7.1536, 3.5768], [-0.0, 8.942, 5.3652], [1.7884, 7.1536, 5.3652], [1.7884, 8.942, 3.5768], [-0.0, 7.1536, 7.1536], [-0.0, 8.942, 8.942], [1.7884, 7.1536, 8.942], [1.7884, 8.942, 7.1536], [3.5768, -0.0, -0.0], [3.5768, 1.7884, 1.7884], [5.3652, -0.0, 1.7884], [5.3652, 1.7884, -0.0], [3.5768, -0.0, 3.5768], [3.5768, 1.7884, 5.3652], [5.3652, -0.0, 5.3652], [5.3652, 1.7884, 3.5768], [3.5768, -0.0, 7.1536], [3.5768, 1.7884, 8.942], [5.3652, -0.0, 8.942], [5.3652, 1.7884, 7.1536], [3.5768, 3.5768, -0.0], [3.5768, 5.3652, 1.7884], [5.3652, 3.5768, 1.7884], [5.3652, 5.3652, -0.0], [3.5768, 3.5768, 3.5768], [3.5768, 5.3652, 5.3652], [5.3652, 3.5768, 5.3652], [5.3652, 5.3652, 3.5768], [3.5768, 3.5768, 7.1536], [3.5768, 5.3652, 8.942], [5.3652, 3.5768, 8.942], [5.3652, 5.3652, 7.1536], [3.5768, 7.1536, -0.0], [3.5768, 8.942, 1.7884], [5.3652, 7.1536, 1.7884], [5.3652, 8.942, -0.0], [3.5768, 7.1536, 3.5768], [3.5768, 8.942, 5.3652], [5.3652, 7.1536, 5.3652], [5.3652, 8.942, 3.5768], [3.5768, 7.1536, 7.1536], [3.5768, 8.942, 8.942], [5.3652, 7.1536, 8.942], [5.3652, 8.942, 7.1536], [7.1536, -0.0, -0.0], [7.1536, 1.7884, 1.7884], [8.942, -0.0, 1.7884], [8.942, 1.7884, -0.0], [7.1536, -0.0, 3.5768], [7.1536, 1.7884, 5.3652], [8.942, -0.0, 5.3652], [8.942, 1.7884, 3.5768], [7.1536, -0.0, 7.1536], [7.1536, 1.7884, 8.942], [8.942, -0.0, 8.942], [8.942, 1.7884, 7.1536], [7.1536, 3.5768, -0.0], [7.1536, 5.3652, 1.7884], [8.942, 3.5768, 1.7884], [8.942, 5.3652, -0.0], [7.1536, 3.5768, 3.5768], [7.1536, 5.3652, 5.3652], [8.942, 3.5768, 5.3652], [8.942, 5.3652, 3.5768], [7.1536, 3.5768, 7.1536], [7.1536, 5.3652, 8.942], [8.942, 3.5768, 8.942], [8.942, 5.3652, 7.1536], [7.1536, 7.1536, -0.0], [7.1536, 8.942, 1.7884], [8.942, 7.1536, 1.7884], [8.942, 8.942, -0.0], [7.1536, 7.1536, 3.5768], [7.1536, 8.942, 5.3652], [8.942, 7.1536, 5.3652], [8.942, 8.942, 3.5768], [7.1536, 7.1536, 7.1536], [7.1536, 8.942, 8.942], [8.942, 7.1536, 8.942], [8.942, 8.942, 7.1536]]}}, {"cell": "grain with one Ba", "site": "in place of one Cu, 12 neighbours at 2.75 Å and the next at 3.58", "energy_from_the_grain_eV": 0.0, "k_mesh": [6, 6, 6], "energy_eV": -715502.4864796527, "stress_GPa": [[-3.3829, -0.0, -0.0], [-0.0, -3.3829, 0.0], [-0.0, 0.0, -3.3829]], "total_site_moment_bohr_magnetons": 0.0, "start_made_by": "relaxation in the learned potential PET-OMat", "start_angstrom": {"symbols": ["Ba", "Cu", "Cu", "Cu", "Cu", "Cu", "Cu", "Cu", "Cu", "Cu", "Cu", "Cu", "Cu", "Cu", "Cu", "Cu", "Cu", "Cu", "Cu", "Cu", "Cu", "Cu", "Cu", "Cu", "Cu", "Cu", "Cu", "Cu", "Cu", "Cu", "Cu", "Cu", "Cu", "Cu", "Cu", "Cu", "Cu", "Cu", "Cu", "Cu", "Cu", "Cu", "Cu", "Cu", "Cu", "Cu", "Cu", "Cu", "Cu", "Cu", "Cu", "Cu", "Cu", "Cu", "Cu", "Cu", "Cu", "Cu", "Cu", "Cu", "Cu", "Cu", "Cu", "Cu", "Cu", "Cu", "Cu", "Cu", "Cu", "Cu", "Cu", "Cu", "Cu", "Cu", "Cu", "Cu", "Cu", "Cu", "Cu", "Cu", "Cu", "Cu", "Cu", "Cu", "Cu", "Cu", "Cu", "Cu", "Cu", "Cu", "Cu", "Cu", "Cu", "Cu", "Cu", "Cu", "Cu", "Cu", "Cu", "Cu", "Cu", "Cu", "Cu", "Cu", "Cu", "Cu", "Cu", "Cu"], "cell": [[10.7304, 0.0, 0.0], [0.0, 10.7304, 0.0], [0.0, 0.0, 10.7304]], "positions": [[0.001141, 0.002503, 0.005775], [0.001141, 1.95324, 1.956512], [1.951879, 0.002503, 1.956512], [1.951879, 1.95324, 0.005775], [0.001141, 0.002503, 3.573595], [0.001141, 1.79284, 5.370975], [1.791478, 0.002503, 5.370975], [1.812766, 1.814128, 3.619006], [0.001141, 0.002503, 7.168355], [0.001141, 1.95324, 8.785438], [1.951879, 0.002503, 8.785438], [1.812766, 1.814128, 7.122944], [0.001141, 3.570323, 0.005775], [0.001141, 5.367703, 1.796112], [1.812766, 3.615734, 1.8174], [1.791478, 5.367703, 0.005775], [0.001141, 3.64416, 3.647431], [0.001141, 5.367703, 5.370975], [1.807687, 3.592031, 5.370975], [1.807687, 5.367703, 3.595303], [0.001141, 3.64416, 7.094519], [0.001141, 5.367703, 8.945838], [1.812766, 3.615734, 8.92455], [1.807687, 5.367703, 7.146647], [0.001141, 7.165083, 0.005775], [0.001141, 8.782166, 1.956512], [1.812766, 7.119672, 1.8174], [1.951879, 8.782166, 0.005775], [0.001141, 7.091247, 3.647431], [0.001141, 8.942567, 5.370975], [1.807687, 7.143375, 5.370975], [1.812766, 8.921278, 3.619006], [0.001141, 7.091247, 7.094519], [0.001141, 8.782166, 8.785438], [1.812766, 7.119672, 8.92455], [1.812766, 8.921278, 7.122944], [3.568961, 0.002503, 0.005775], [3.614372, 1.814128, 1.8174], [5.366341, 0.002503, 1.796112], [5.366341, 1.79284, 0.005775], [3.642798, 0.002503, 3.647431], [3.59067, 1.809048, 5.370975], [5.366341, 0.002503, 5.370975], [5.366341, 1.809048, 3.595303], [3.642798, 0.002503, 7.094519], [3.614372, 1.814128, 8.92455], [5.366341, 0.002503, 8.945838], [5.366341, 1.809048, 7.146647], [3.642798, 3.64416, 0.005775], [3.59067, 5.367703, 1.81232], [5.366341, 3.592031, 1.81232], [5.366341, 5.367703, 0.005775], [3.589991, 3.591353, 3.594625], [3.589417, 5.367703, 5.370975], [5.366341, 3.590779, 5.370975], [5.366341, 5.367703, 3.594051], [3.589991, 3.591353, 7.147325], [3.59067, 5.367703, 8.92963], [5.366341, 3.592031, 8.92963], [5.366341, 5.367703, 7.147899], [3.642798, 7.091247, 0.005775], [3.614372, 8.921278, 1.8174], [5.366341, 7.143375, 1.81232], [5.366341, 8.942567, 0.005775], [3.589991, 7.144054, 3.594625], [3.59067, 8.926358, 5.370975], [5.366341, 7.144627, 5.370975], [5.366341, 8.926358, 3.595303], [3.589991, 7.144054, 7.147325], [3.614372, 8.921278, 8.92455], [5.366341, 7.143375, 8.92963], [5.366341, 8.926358, 7.146647], [7.163721, 0.002503, 0.005775], [7.11831, 1.814128, 1.8174], [8.780804, 0.002503, 1.956512], [8.780804, 1.95324, 0.005775], [7.089885, 0.002503, 3.647431], [7.142013, 1.809048, 5.370975], [8.941205, 0.002503, 5.370975], [8.919917, 1.814128, 3.619006], [7.089885, 0.002503, 7.094519], [7.11831, 1.814128, 8.92455], [8.780804, 0.002503, 8.785438], [8.919917, 1.814128, 7.122944], [7.089885, 3.64416, 0.005775], [7.142013, 5.367703, 1.81232], [8.919917, 3.615734, 1.8174], [8.941205, 5.367703, 0.005775], [7.142692, 3.591353, 3.594625], [7.143266, 5.367703, 5.370975], [8.924996, 3.592031, 5.370975], [8.924996, 5.367703, 3.595303], [7.142692, 3.591353, 7.147325], [7.142013, 5.367703, 8.92963], [8.919917, 3.615734, 8.92455], [8.924996, 5.367703, 7.146647], [7.089885, 7.091247, 0.005775], [7.11831, 8.921278, 1.8174], [8.919917, 7.119672, 1.8174], [8.780804, 8.782166, 0.005775], [7.142692, 7.144054, 3.594625], [7.142013, 8.926358, 5.370975], [8.924996, 7.143375, 5.370975], [8.919917, 8.921278, 3.619006], [7.142692, 7.144054, 7.147325], [7.11831, 8.921278, 8.92455], [8.919917, 7.119672, 8.92455], [8.919917, 8.921278, 7.122944]]}, "relaxed_by_dft_angstrom": {"symbols": ["Ba", "Cu", "Cu", "Cu", "Cu", "Cu", "Cu", "Cu", "Cu", "Cu", "Cu", "Cu", "Cu", "Cu", "Cu", "Cu", "Cu", "Cu", "Cu", "Cu", "Cu", "Cu", "Cu", "Cu", "Cu", "Cu", "Cu", "Cu", "Cu", "Cu", "Cu", "Cu", "Cu", "Cu", "Cu", "Cu", "Cu", "Cu", "Cu", "Cu", "Cu", "Cu", "Cu", "Cu", "Cu", "Cu", "Cu", "Cu", "Cu", "Cu", "Cu", "Cu", "Cu", "Cu", "Cu", "Cu", "Cu", "Cu", "Cu", "Cu", "Cu", "Cu", "Cu", "Cu", "Cu", "Cu", "Cu", "Cu", "Cu", "Cu", "Cu", "Cu", "Cu", "Cu", "Cu", "Cu", "Cu", "Cu", "Cu", "Cu", "Cu", "Cu", "Cu", "Cu", "Cu", "Cu", "Cu", "Cu", "Cu", "Cu", "Cu", "Cu", "Cu", "Cu", "Cu", "Cu", "Cu", "Cu", "Cu", "Cu", "Cu", "Cu", "Cu", "Cu", "Cu", "Cu", "Cu", "Cu"], "cell": [[10.7304, 0.0, 0.0], [0.0, 10.7304, 0.0], [0.0, 0.0, 10.7304]], "positions": [[0.001141, 0.002503, 0.005775], [0.001141, 1.947321, 1.950593], [1.945959, 0.002503, 1.950593], [1.945959, 1.947321, 0.005775], [0.001141, 0.002503, 3.581271], [0.001141, 1.793152, 5.370975], [1.791791, 0.002503, 5.370975], [1.812243, 1.813604, 3.617237], [0.001141, 0.002503, 7.160679], [0.001141, 1.947321, 8.791357], [1.945959, 0.002503, 8.791357], [1.812243, 1.813604, 7.124713], [0.001141, 3.577999, 0.005775], [0.001141, 5.367703, 1.796424], [1.812243, 3.613966, 1.816876], [1.791791, 5.367703, 0.005775], [0.001141, 3.640971, 3.644243], [0.001141, 5.367703, 5.370975], [1.806881, 3.592425, 5.370975], [1.806881, 5.367703, 3.595697], [0.001141, 3.640971, 7.097707], [0.001141, 5.367703, 8.945526], [1.812243, 3.613966, 8.925074], [1.806881, 5.367703, 7.146253], [0.001141, 7.157408, 0.005775], [0.001141, 8.788085, 1.950593], [1.812243, 7.121441, 1.816876], [1.945959, 8.788085, 0.005775], [0.001141, 7.094436, 3.644243], [0.001141, 8.942254, 5.370975], [1.806881, 7.142981, 5.370975], [1.812243, 8.921802, 3.617237], [0.001141, 7.094436, 7.097707], [0.001141, 8.788085, 8.791357], [1.812243, 7.121441, 8.925074], [1.812243, 8.921802, 7.124713], [3.576637, 0.002503, 0.005775], [3.612604, 1.813604, 1.816876], [5.366341, 0.002503, 1.796424], [5.366341, 1.793152, 0.005775], [3.639609, 0.002503, 3.644243], [3.591063, 1.808243, 5.370975], [5.366341, 0.002503, 5.370975], [5.366341, 1.808243, 3.595697], [3.639609, 0.002503, 7.097707], [3.612604, 1.813604, 8.925074], [5.366341, 0.002503, 8.945526], [5.366341, 1.808243, 7.146253], [3.639609, 3.640971, 0.005775], [3.591063, 5.367703, 1.811515], [5.366341, 3.592425, 1.811515], [5.366341, 5.367703, 0.005775], [3.589892, 3.591254, 3.594526], [3.589516, 5.367703, 5.370975], [5.366341, 3.590878, 5.370975], [5.366341, 5.367703, 3.59415], [3.589892, 3.591254, 7.147424], [3.591063, 5.367703, 8.930435], [5.366341, 3.592425, 8.930435], [5.366341, 5.367703, 7.1478], [3.639609, 7.094436, 0.005775], [3.612604, 8.921802, 1.816876], [5.366341, 7.142981, 1.811515], [5.366341, 8.942254, 0.005775], [3.589892, 7.144152, 3.594526], [3.591063, 8.927164, 5.370975], [5.366341, 7.144529, 5.370975], [5.366341, 8.927164, 3.595697], [3.589892, 7.144152, 7.147424], [3.612604, 8.921802, 8.925074], [5.366341, 7.142981, 8.930435], [5.366341, 8.927164, 7.146253], [7.156046, 0.002503, 0.005775], [7.120079, 1.813604, 1.816876], [8.786724, 0.002503, 1.950593], [8.786724, 1.947321, 0.005775], [7.093074, 0.002503, 3.644243], [7.141619, 1.808243, 5.370975], [8.940892, 0.002503, 5.370975], [8.92044, 1.813604, 3.617237], [7.093074, 0.002503, 7.097707], [7.120079, 1.813604, 8.925074], [8.786724, 0.002503, 8.791357], [8.92044, 1.813604, 7.124713], [7.093074, 3.640971, 0.005775], [7.141619, 5.367703, 1.811515], [8.92044, 3.613966, 1.816876], [8.940892, 5.367703, 0.005775], [7.14279, 3.591254, 3.594526], [7.143167, 5.367703, 5.370975], [8.925802, 3.592425, 5.370975], [8.925802, 5.367703, 3.595697], [7.14279, 3.591254, 7.147424], [7.141619, 5.367703, 8.930435], [8.92044, 3.613966, 8.925074], [8.925802, 5.367703, 7.146253], [7.093074, 7.094436, 0.005775], [7.120079, 8.921802, 1.816876], [8.92044, 7.121441, 1.816876], [8.786724, 8.788085, 0.005775], [7.14279, 7.144152, 3.594526], [7.141619, 8.927164, 5.370975], [8.925802, 7.142981, 5.370975], [8.92044, 8.921802, 3.617237], [7.14279, 7.144152, 7.147424], [7.120079, 8.921802, 8.925074], [8.92044, 7.121441, 8.925074], [8.92044, 8.921802, 7.124713]]}}, {"cell": "clean Σ5(210) tilt boundary", "dft_version": "0.2.0", "k_mesh": [5, 4, 2], "energy_eV": -583541.2245810655, "stress_GPa": [[1.6863, 0.0022, -0.0422], [0.0022, 2.2322, -0.0148], [-0.0422, -0.0148, 0.4077]], "total_site_moment_bohr_magnetons": 0.0, "start_made_by": "relaxation in the learned potential PET-OMat", "start_angstrom": {"symbols": ["Cu", "Cu", "Cu", "Cu", "Cu", "Cu", "Cu", "Cu", "Cu", "Cu", "Cu", "Cu", "Cu", "Cu", "Cu", "Cu", "Cu", "Cu", "Cu", "Cu", "Cu", "Cu", "Cu", "Cu", "Cu", "Cu", "Cu", "Cu", "Cu", "Cu", "Cu", "Cu", "Cu", "Cu", "Cu", "Cu", "Cu", "Cu", "Cu", "Cu", "Cu", "Cu", "Cu", "Cu", "Cu", "Cu", "Cu", "Cu", "Cu", "Cu", "Cu", "Cu", "Cu", "Cu", "Cu", "Cu", "Cu", "Cu", "Cu", "Cu", "Cu", "Cu", "Cu", "Cu", "Cu", "Cu", "Cu", "Cu", "Cu", "Cu", "Cu", "Cu", "Cu", "Cu", "Cu", "Cu", "Cu", "Cu", "Cu", "Cu", "Cu", "Cu", "Cu", "Cu", "Cu", "Cu", "Cu", "Cu"], "cell": [[7.1536, 0.0, 0.0], [0.0, 7.997968, -0.0], [1.758593, 0.866447, 18.300013]], "positions": [[3.562939, 0.94351, 14.136372], [5.345896, 2.512504, 15.267033], [3.558247, 4.099285, 15.811182], [3.557075, 1.659672, 16.693875], [5.344671, 3.305756, 17.542357], [7.162472, 0.019972, 0.011272], [1.796867, 1.599619, 0.7802], [3.584463, 3.245703, 1.628682], [3.583291, 0.806091, 2.511375], [1.795642, 2.392871, 3.055524], [1.790199, 7.960849, 4.186185], [5.35631, 2.478692, 12.999108], [3.5673, 4.066663, 12.468196], [3.568505, 1.630725, 11.571535], [5.35801, 3.269943, 10.727348], [1.781552, 0.850951, 9.980081], [3.570769, 2.452688, 9.161279], [5.359986, 4.054424, 8.342476], [1.783528, 1.635432, 7.595209], [3.573033, 3.27465, 6.751022], [3.574239, 0.838712, 5.854361], [1.785228, 2.426683, 5.32345], [5.351339, 4.942494, 14.136372], [7.134296, 6.511488, 15.267033], [5.346647, 8.098268, 15.811182], [5.345475, 5.658656, 16.693875], [7.133071, 7.30474, 17.542357], [1.797272, 4.018956, 0.011272], [3.585267, 5.598603, 0.7802], [5.372863, 7.244687, 1.628682], [5.371691, 4.805074, 2.511375], [3.584042, 6.391855, 3.055524], [3.578599, 3.961865, 4.186185], [7.14471, 6.477676, 12.999108], [5.3557, 8.065647, 12.468196], [5.356905, 5.629709, 11.571535], [7.14641, 7.268927, 10.727348], [3.569952, 4.849935, 9.980081], [5.359169, 6.451671, 9.161279], [7.148386, 8.053408, 8.342476], [3.571928, 5.634416, 7.595209], [5.361433, 7.273634, 6.751022], [5.362639, 4.837696, 5.854361], [3.573628, 6.425667, 5.32345], [7.139739, 0.94351, 14.136372], [1.769096, 2.512504, 15.267033], [7.135047, 4.099285, 15.811182], [7.133875, 1.659672, 16.693875], [1.767871, 3.305756, 17.542357], [3.585672, 0.019972, 0.011272], [5.373667, 1.599619, 0.7802], [7.161263, 3.245703, 1.628682], [7.160091, 0.806091, 2.511375], [5.372442, 2.392871, 3.055524], [5.366999, 7.960849, 4.186185], [1.77951, 2.478692, 12.999108], [7.1441, 4.066663, 12.468196], [7.145305, 1.630725, 11.571535], [1.78121, 3.269943, 10.727348], [5.358352, 0.850951, 9.980081], [7.147569, 2.452688, 9.161279], [1.783186, 4.054424, 8.342476], [5.360328, 1.635432, 7.595209], [7.149833, 3.27465, 6.751022], [7.151039, 0.838712, 5.854361], [5.362028, 2.426683, 5.32345], [1.774539, 4.942494, 14.136372], [3.557496, 6.511488, 15.267033], [1.769847, 8.098268, 15.811182], [1.768675, 5.658656, 16.693875], [3.556271, 7.30474, 17.542357], [5.374072, 4.018956, 0.011272], [7.162067, 5.598603, 0.7802], [1.796063, 7.244687, 1.628682], [1.794891, 4.805074, 2.511375], [7.160842, 6.391855, 3.055524], [7.155399, 3.961865, 4.186185], [3.56791, 6.477676, 12.999108], [1.7789, 8.065647, 12.468196], [1.780105, 5.629709, 11.571535], [3.56961, 7.268927, 10.727348], [7.146752, 4.849935, 9.980081], [1.782369, 6.451671, 9.161279], [3.571586, 8.053408, 8.342476], [7.148728, 5.634416, 7.595209], [1.784633, 7.273634, 6.751022], [1.785839, 4.837696, 5.854361], [7.150428, 6.425667, 5.32345]]}, "relaxed_by_dft_angstrom": {"symbols": ["Cu", "Cu", "Cu", "Cu", "Cu", "Cu", "Cu", "Cu", "Cu", "Cu", "Cu", "Cu", "Cu", "Cu", "Cu", "Cu", "Cu", "Cu", "Cu", "Cu", "Cu", "Cu", "Cu", "Cu", "Cu", "Cu", "Cu", "Cu", "Cu", "Cu", "Cu", "Cu", "Cu", "Cu", "Cu", "Cu", "Cu", "Cu", "Cu", "Cu", "Cu", "Cu", "Cu", "Cu", "Cu", "Cu", "Cu", "Cu", "Cu", "Cu", "Cu", "Cu", "Cu", "Cu", "Cu", "Cu", "Cu", "Cu", "Cu", "Cu", "Cu", "Cu", "Cu", "Cu", "Cu", "Cu", "Cu", "Cu", "Cu", "Cu", "Cu", "Cu", "Cu", "Cu", "Cu", "Cu", "Cu", "Cu", "Cu", "Cu", "Cu", "Cu", "Cu", "Cu", "Cu", "Cu", "Cu", "Cu"], "cell": [[7.1536, 0.0, 0.0], [0.0, 7.997968, 0.0], [1.758593, 0.866447, 18.300013]], "positions": [[3.562939, 0.94351, 14.136372], [5.345896, 2.512504, 15.267033], [3.558247, 4.099284, 15.811182], [3.557075, 1.659672, 16.693875], [5.344671, 3.305756, 17.542357], [7.162473, 0.019972, 0.011272], [1.796867, 1.599619, 0.7802], [3.584463, 3.245703, 1.628682], [3.583291, 0.806091, 2.511375], [1.795642, 2.392871, 3.055524], [1.790199, 7.960849, 4.186185], [5.35631, 2.478692, 12.999108], [3.5673, 4.066663, 12.468196], [3.568505, 1.630725, 11.571535], [5.35801, 3.269943, 10.727348], [1.781552, 0.850951, 9.980081], [3.570769, 2.452687, 9.161279], [5.359986, 4.054424, 8.342476], [1.783528, 1.635432, 7.595209], [3.573033, 3.27465, 6.751022], [3.574239, 0.838712, 5.854361], [1.785228, 2.426683, 5.32345], [5.351339, 4.942494, 14.136372], [7.134296, 6.511488, 15.267033], [5.346647, 8.098268, 15.811182], [5.345475, 5.658656, 16.693875], [7.133071, 7.30474, 17.542357], [1.797273, 4.018956, 0.011272], [3.585267, 5.598603, 0.7802], [5.372863, 7.244687, 1.628682], [5.371691, 4.805075, 2.511375], [3.584042, 6.391855, 3.055524], [3.578599, 3.961865, 4.186185], [7.14471, 6.477676, 12.999108], [5.3557, 8.065647, 12.468196], [5.356905, 5.629709, 11.571535], [7.14641, 7.268927, 10.727348], [3.569952, 4.849935, 9.980081], [5.359169, 6.451672, 9.161279], [7.148386, 8.053408, 8.342476], [3.571928, 5.634416, 7.595209], [5.361433, 7.273634, 6.751022], [5.362639, 4.837696, 5.854361], [3.573628, 6.425667, 5.32345], [7.139739, 0.94351, 14.136372], [1.769096, 2.512504, 15.267033], [7.135047, 4.099284, 15.811182], [7.133875, 1.659672, 16.693875], [1.767871, 3.305756, 17.542357], [3.585673, 0.019972, 0.011272], [5.373667, 1.599619, 0.7802], [7.161263, 3.245703, 1.628682], [7.160091, 0.806091, 2.511375], [5.372442, 2.392871, 3.055524], [5.366999, 7.960849, 4.186185], [1.77951, 2.478692, 12.999108], [7.1441, 4.066663, 12.468196], [7.145305, 1.630725, 11.571535], [1.78121, 3.269943, 10.727348], [5.358352, 0.850951, 9.980081], [7.147569, 2.452687, 9.161279], [1.783186, 4.054424, 8.342476], [5.360328, 1.635432, 7.595209], [7.149833, 3.27465, 6.751022], [7.151039, 0.838712, 5.854361], [5.362028, 2.426683, 5.32345], [1.774539, 4.942494, 14.136372], [3.557496, 6.511488, 15.267033], [1.769847, 8.098268, 15.811182], [1.768675, 5.658656, 16.693875], [3.556271, 7.30474, 17.542357], [5.374073, 4.018956, 0.011272], [7.162067, 5.598603, 0.7802], [1.796063, 7.244687, 1.628682], [1.794891, 4.805075, 2.511375], [7.160842, 6.391855, 3.055524], [7.155399, 3.961865, 4.186185], [3.56791, 6.477676, 12.999108], [1.7789, 8.065647, 12.468196], [1.780105, 5.629709, 11.571535], [3.56961, 7.268927, 10.727348], [7.146752, 4.849935, 9.980081], [1.782369, 6.451672, 9.161279], [3.571586, 8.053408, 8.342476], [7.148728, 5.634416, 7.595209], [1.784633, 7.273634, 6.751022], [1.785839, 4.837696, 5.854361], [7.150428, 6.425667, 5.32345]]}}, {"cell": "Σ5(210) tilt boundary with one Ba", "site": "in place of one Cu, 0.1 Å from site 3, 12 neighbours at 2.84–2.91 Å and the next at 3.54", "energy_from_the_grain_eV": -2.365, "k_mesh": [5, 4, 2], "energy_eV": -582872.6113797761, "stress_GPa": [[-1.7811, 0.0041, -0.0732], [0.0041, -1.2493, 0.0495], [-0.0732, 0.0495, -4.1141]], "total_site_moment_bohr_magnetons": 0.0, "start_made_by": "relaxation in the learned potential PET-OMat", "start_angstrom": {"symbols": ["Cu", "Cu", "Cu", "Cu", "Cu", "Cu", "Cu", "Cu", "Cu", "Cu", "Cu", "Cu", "Cu", "Cu", "Cu", "Cu", "Cu", "Cu", "Cu", "Cu", "Cu", "Cu", "Cu", "Cu", "Cu", "Cu", "Cu", "Cu", "Cu", "Cu", "Cu", "Cu", "Cu", "Cu", "Cu", "Cu", "Cu", "Cu", "Cu", "Cu", "Cu", "Cu", "Cu", "Cu", "Cu", "Cu", "Cu", "Cu", "Cu", "Cu", "Cu", "Cu", "Cu", "Cu", "Cu", "Cu", "Cu", "Cu", "Cu", "Cu", "Cu", "Cu", "Cu", "Cu", "Cu", "Cu", "Cu", "Cu", "Cu", "Cu", "Cu", "Cu", "Cu", "Cu", "Cu", "Cu", "Ba", "Cu", "Cu", "Cu", "Cu", "Cu", "Cu", "Cu", "Cu", "Cu", "Cu", "Cu"], "cell": [[7.1536, 0.0, 0.0], [0.0, 7.997968, 0.0], [1.758593, 0.866447, 18.300013]], "positions": [[3.564716, 0.91921, 14.137501], [5.34686, 2.471363, 15.246761], [3.557357, 4.072763, 15.70991], [3.546738, 1.654393, 16.650924], [5.344779, 3.299978, 17.450502], [7.162972, 0.046846, -0.014982], [1.795925, 1.616322, 0.719729], [3.584696, 3.259323, 1.433994], [3.582592, 0.687718, 2.35958], [2.037426, 2.348476, 3.014087], [1.833276, 8.021325, 4.189035], [5.352455, 2.438308, 13.013765], [3.567191, 4.029332, 12.521887], [3.570891, 1.588857, 11.621938], [5.359276, 3.252949, 10.801645], [1.77741, 0.838595, 10.050958], [3.571055, 2.435191, 9.274572], [5.3649, 4.052985, 8.491138], [1.780627, 1.640502, 7.676264], [3.572884, 3.270439, 6.961321], [3.574631, 0.704888, 6.014349], [2.024612, 2.361466, 5.382471], [5.351791, 4.935894, 14.117728], [7.136145, 6.500804, 15.245823], [5.346603, 8.076603, 15.778483], [5.345338, 5.645711, 16.614399], [7.166602, 7.325513, 17.484642], [1.793895, 4.018697, -0.144985], [3.584712, 5.673479, 0.62044], [5.37193, 7.267847, 1.554691], [5.260828, 4.842609, 2.193805], [3.584305, 6.373282, 3.037806], [3.579535, 4.063585, 4.188553], [7.144067, 6.441686, 13.00091], [5.354184, 8.024955, 12.519094], [5.359566, 5.605878, 11.602425], [7.146026, 7.261915, 10.769807], [3.569885, 4.840441, 10.066303], [5.382967, 6.462198, 9.23029], [7.14887, 8.065881, 8.388999], [3.572173, 5.705182, 7.753163], [5.362239, 7.283451, 6.830598], [5.242049, 4.862881, 6.16759], [3.572991, 6.396206, 5.335971], [7.137975, 0.919589, 14.141312], [1.768753, 2.477002, 15.226194], [7.136823, 4.073071, 15.711183], [7.144583, 1.654728, 16.652656], [1.76865, 3.291689, 17.428768], [3.58568, 0.046552, -0.08014], [5.375223, 1.616944, 0.720135], [7.162376, 3.215894, 1.420461], [7.160461, 0.986583, 2.509956], [5.128825, 2.346167, 3.013987], [5.32419, 8.020824, 4.189301], [1.782881, 2.435178, 13.000029], [7.143484, 4.02785, 12.5245], [7.142302, 1.587875, 11.637461], [1.778879, 3.254205, 10.79663], [5.362224, 0.83743, 10.049686], [7.146284, 2.421553, 9.295375], [1.777063, 4.053433, 8.489754], [5.362547, 1.638995, 7.675654], [7.148203, 3.229193, 6.973716], [7.150727, 0.997863, 5.881789], [5.12471, 2.362305, 5.382397], [1.774956, 4.936894, 14.11666], [3.555796, 6.500938, 15.244397], [1.770161, 8.082855, 15.765797], [1.769055, 5.654309, 16.630504], [3.522989, 7.325682, 17.483823], [5.378376, 4.018563, -0.145229], [7.162279, 5.616232, 0.749981], [1.796894, 7.266644, 1.554737], [1.906949, 4.841635, 2.196257], [7.16063, 6.651532, 2.994722], [7.154583, 4.050674, 4.193532], [3.567885, 6.439383, 12.998806], [1.779774, 8.023511, 12.516702], [1.776975, 5.605793, 11.602247], [3.569572, 7.253834, 10.766933], [7.146382, 4.844873, 10.049512], [1.758197, 6.462216, 9.230271], [3.571085, 8.077269, 8.43827], [7.148408, 5.644163, 7.628135], [1.783657, 7.285288, 6.830594], [1.903699, 4.864437, 6.169752], [7.151095, 6.666081, 5.380593]]}, "relaxed_by_dft_angstrom": {"symbols": ["Cu", "Cu", "Cu", "Cu", "Cu", "Cu", "Cu", "Cu", "Cu", "Cu", "Cu", "Cu", "Cu", "Cu", "Cu", "Cu", "Cu", "Cu", "Cu", "Cu", "Cu", "Cu", "Cu", "Cu", "Cu", "Cu", "Cu", "Cu", "Cu", "Cu", "Cu", "Cu", "Cu", "Cu", "Cu", "Cu", "Cu", "Cu", "Cu", "Cu", "Cu", "Cu", "Cu", "Cu", "Cu", "Cu", "Cu", "Cu", "Cu", "Cu", "Cu", "Cu", "Cu", "Cu", "Cu", "Cu", "Cu", "Cu", "Cu", "Cu", "Cu", "Cu", "Cu", "Cu", "Cu", "Cu", "Cu", "Cu", "Cu", "Cu", "Cu", "Cu", "Cu", "Cu", "Cu", "Cu", "Ba", "Cu", "Cu", "Cu", "Cu", "Cu", "Cu", "Cu", "Cu", "Cu", "Cu", "Cu"], "cell": [[7.1536, 0.0, 0.0], [0.0, 7.997968, 0.0], [1.758593, 0.866447, 18.300013]], "positions": [[3.563687, 0.913419, 14.135215], [5.346533, 2.471288, 15.246297], [3.556914, 4.069569, 15.724053], [3.547659, 1.651339, 16.647188], [5.344865, 3.29909, 17.453358], [7.162236, 0.046934, -0.014175], [1.799963, 1.616146, 0.71779], [3.583578, 3.255508, 1.444168], [3.582117, 0.696628, 2.362699], [2.020968, 2.351358, 3.013144], [1.824565, 8.032415, 4.190036], [5.353095, 2.433278, 13.016928], [3.568233, 4.026029, 12.510644], [3.571631, 1.590021, 11.62281], [5.360388, 3.248858, 10.80364], [1.778082, 0.836547, 10.052656], [3.571336, 2.438048, 9.271322], [5.364718, 4.050694, 8.493505], [1.786499, 1.642915, 7.680242], [3.572053, 3.270974, 6.94815], [3.574157, 0.717005, 6.007413], [2.003355, 2.365296, 5.387682], [5.352001, 4.925361, 14.11794], [7.136776, 6.495614, 15.242157], [5.347459, 8.073817, 15.779472], [5.346462, 5.646488, 16.61305], [7.165554, 7.323633, 17.481802], [1.793797, 4.016667, -0.148332], [3.584141, 5.672165, 0.617179], [5.366321, 7.265714, 1.556781], [5.260308, 4.838477, 2.181155], [3.584998, 6.371978, 3.038922], [3.577833, 4.05882, 4.191722], [7.146134, 6.43936, 13.001597], [5.355033, 8.021857, 12.511381], [5.359465, 5.605759, 11.607214], [7.145842, 7.261904, 10.769635], [3.571168, 4.840614, 10.065891], [5.382436, 6.462885, 9.232057], [7.148737, 8.068217, 8.385643], [3.571659, 5.705378, 7.7556], [5.356458, 7.284337, 6.827818], [5.244417, 4.863104, 6.178986], [3.573015, 6.395381, 5.335744], [7.139182, 0.919635, 14.142264], [1.769882, 2.475421, 15.224064], [7.138052, 4.069334, 15.724084], [7.144092, 1.652631, 16.649805], [1.76894, 3.286976, 17.429905], [3.585826, 0.046372, -0.077238], [5.370013, 1.619078, 0.719], [7.162558, 3.219295, 1.423051], [7.158974, 0.980153, 2.478302], [5.142065, 2.350633, 3.014411], [5.3317, 8.032156, 4.191576], [1.783726, 2.43375, 13.00006], [7.14388, 4.025567, 12.513962], [7.142675, 1.587679, 11.639472], [1.778643, 3.250519, 10.795119], [5.361803, 0.834744, 10.051106], [7.146494, 2.420544, 9.295112], [1.777311, 4.052917, 8.491434], [5.357357, 1.641447, 7.679417], [7.148711, 3.233991, 6.972913], [7.150585, 0.990501, 5.912453], [5.144596, 2.366743, 5.388164], [1.774951, 4.92921, 14.116294], [3.55694, 6.494547, 15.240518], [1.770526, 8.081318, 15.773704], [1.76913, 5.655914, 16.627379], [3.525048, 7.324591, 17.479512], [5.378391, 4.016266, -0.148287], [7.162874, 5.618314, 0.744893], [1.80164, 7.26366, 1.556113], [1.907851, 4.83786, 2.18665], [7.159488, 6.660746, 2.991627], [7.153533, 4.084052, 4.194114], [3.566308, 6.437541, 12.999011], [1.779318, 8.02112, 12.507713], [1.777658, 5.602412, 11.603061], [3.569914, 7.252235, 10.768553], [7.145092, 4.846643, 10.053833], [1.758443, 6.463387, 9.231858], [3.570913, 8.077313, 8.433239], [7.148482, 5.648982, 7.635817], [1.789645, 7.286166, 6.826883], [1.900886, 4.86443, 6.178667], [7.151466, 6.675977, 5.383915]]}}, {"cell": "Σ5(210) tilt boundary with one Ba", "site": "in place of one Cu, 0.5 Å from site 2, 18 neighbours at 2.78–3.67 Å and the next at 4.01", "energy_from_the_grain_eV": -2.343, "k_mesh": [5, 4, 2], "energy_eV": -582872.6438482043, "stress_GPa": [[-1.9659, 0.03, 0.0196], [0.03, -1.5633, 0.034], [0.0196, 0.034, -3.7596]], "total_site_moment_bohr_magnetons": 0.0, "start_made_by": "relaxation in the learned potential PET-OMat", "start_angstrom": {"symbols": ["Cu", "Cu", "Cu", "Cu", "Cu", "Cu", "Cu", "Cu", "Cu", "Cu", "Cu", "Cu", "Cu", "Cu", "Cu", "Cu", "Cu", "Cu", "Cu", "Cu", "Cu", "Cu", "Cu", "Cu", "Cu", "Cu", "Cu", "Cu", "Cu", "Cu", "Cu", "Cu", "Cu", "Cu", "Cu", "Cu", "Cu", "Cu", "Cu", "Cu", "Cu", "Cu", "Cu", "Cu", "Cu", "Cu", "Cu", "Cu", "Cu", "Cu", "Cu", "Cu", "Ba", "Cu", "Cu", "Cu", "Cu", "Cu", "Cu", "Cu", "Cu", "Cu", "Cu", "Cu", "Cu", "Cu", "Cu", "Cu", "Cu", "Cu", "Cu", "Cu", "Cu", "Cu", "Cu", "Cu", "Cu", "Cu", "Cu", "Cu", "Cu", "Cu", "Cu", "Cu", "Cu", "Cu", "Cu", "Cu"], "cell": [[7.1536, 0.0, 0.0], [0.0, 7.997968, 0.0], [1.758593, 0.866447, 18.300013]], "positions": [[3.563139, 0.947004, 14.107475], [5.354424, 2.468963, 15.192764], [3.56488, 4.07399, 15.709749], [3.562306, 1.653578, 16.632891], [5.352667, 3.297535, 17.378576], [7.174027, 0.030657, -0.08128], [1.843655, 1.622313, 0.709108], [3.596628, 3.267326, 1.307674], [3.609064, 0.659598, 2.300921], [2.309011, 2.503643, 3.112259], [2.268061, 8.002513, 4.395947], [5.349094, 2.473026, 12.956313], [3.561547, 4.056007, 12.482991], [3.555745, 1.630354, 11.580537], [5.349955, 3.286551, 10.730781], [1.773381, 0.860814, 10.040352], [3.559077, 2.484029, 9.19643], [5.36623, 4.09715, 8.3827], [1.761729, 1.680095, 7.691494], [3.558635, 3.364624, 6.817959], [3.561048, 0.940182, 6.17911], [1.772877, 2.430732, 5.369032], [5.354557, 4.936005, 14.102337], [7.132363, 6.487923, 15.226568], [5.35383, 8.079379, 15.73867], [5.353333, 5.646497, 16.631568], [7.148145, 7.310939, 17.443874], [1.776816, 4.025965, -0.117466], [3.59524, 5.598703, 0.679596], [5.360857, 7.104352, 1.504558], [5.27192, 4.757105, 2.412856], [3.598205, 6.348493, 3.08889], [3.575273, 4.133767, 4.384241], [7.141106, 6.463039, 12.989767], [5.349388, 8.052997, 12.506233], [5.353251, 5.624044, 11.588749], [7.13842, 7.277443, 10.7729], [3.560699, 4.859888, 10.028886], [5.361707, 6.466939, 9.219818], [7.139109, 8.067038, 8.446953], [3.559559, 5.666313, 7.705775], [5.350677, 7.285369, 6.837419], [5.445397, 4.858703, 5.920372], [3.565036, 6.305984, 5.456681], [7.142674, 0.945492, 14.109325], [1.777086, 2.500275, 15.246186], [7.142838, 4.073296, 15.714005], [7.146393, 1.652786, 16.632295], [1.778982, 3.296617, 17.51879], [3.596179, 0.01378, -0.102515], [5.348233, 1.625438, 0.702383], [7.171997, 3.393406, 1.589515], [7.15692, 0.888067, 3.02011], [4.88604, 2.529966, 3.111436], [4.901122, 8.003078, 4.426967], [1.775658, 2.475057, 12.992662], [7.140304, 4.055266, 12.477721], [7.14547, 1.628459, 11.591121], [1.7736, 3.28254, 10.745764], [5.350571, 0.862632, 10.046569], [7.140515, 2.476054, 9.218042], [1.757774, 4.095758, 8.386526], [5.359703, 1.681216, 7.697894], [7.141736, 3.283137, 6.81374], [7.134992, 0.867078, 6.095028], [5.350012, 2.431017, 5.379281], [1.774297, 4.939444, 14.098123], [3.575776, 6.48968, 15.224546], [1.777606, 8.075935, 15.707589], [1.778626, 5.640323, 16.596893], [3.56263, 7.312046, 17.445711], [5.415929, 4.02793, -0.117966], [7.176226, 5.641398, 0.651526], [1.835463, 7.110778, 1.514473], [1.928687, 4.740893, 2.412794], [7.188013, 5.994874, 3.0139], [7.133363, 3.882165, 4.220447], [3.560676, 6.460406, 12.986552], [1.776003, 8.055388, 12.502342], [1.771252, 5.625996, 11.585511], [3.562385, 7.271309, 10.7675], [7.140064, 4.868382, 10.01254], [1.761752, 6.468734, 9.216536], [3.561091, 8.066627, 8.456933], [7.141416, 5.681652, 7.615951], [1.771441, 7.287054, 6.822931], [1.677877, 4.861196, 5.90653], [7.130658, 6.543165, 5.284203]]}, "relaxed_by_dft_angstrom": {"symbols": ["Cu", "Cu", "Cu", "Cu", "Cu", "Cu", "Cu", "Cu", "Cu", "Cu", "Cu", "Cu", "Cu", "Cu", "Cu", "Cu", "Cu", "Cu", "Cu", "Cu", "Cu", "Cu", "Cu", "Cu", "Cu", "Cu", "Cu", "Cu", "Cu", "Cu", "Cu", "Cu", "Cu", "Cu", "Cu", "Cu", "Cu", "Cu", "Cu", "Cu", "Cu", "Cu", "Cu", "Cu", "Cu", "Cu", "Cu", "Cu", "Cu", "Cu", "Cu", "Cu", "Ba", "Cu", "Cu", "Cu", "Cu", "Cu", "Cu", "Cu", "Cu", "Cu", "Cu", "Cu", "Cu", "Cu", "Cu", "Cu", "Cu", "Cu", "Cu", "Cu", "Cu", "Cu", "Cu", "Cu", "Cu", "Cu", "Cu", "Cu", "Cu", "Cu", "Cu", "Cu", "Cu", "Cu", "Cu", "Cu"], "cell": [[7.1536, 0.0, 0.0], [0.0, 7.997968, 0.0], [1.758593, 0.866447, 18.300013]], "positions": [[3.564092, 0.936692, 14.105384], [5.355383, 2.462416, 15.193488], [3.564028, 4.068434, 15.715033], [3.560383, 1.648077, 16.62388], [5.35382, 3.297207, 17.375676], [7.173283, 0.028096, -0.09276], [1.839946, 1.62287, 0.698428], [3.595982, 3.261289, 1.312152], [3.599594, 0.687645, 2.291637], [2.282222, 2.524242, 3.105865], [2.2841, 8.028773, 4.395227], [5.348686, 2.472748, 12.961126], [3.559922, 4.05414, 12.475477], [3.556443, 1.630756, 11.584841], [5.347217, 3.2832, 10.733947], [1.773475, 0.861585, 10.043599], [3.558994, 2.483022, 9.195675], [5.367622, 4.097893, 8.38863], [1.761059, 1.682332, 7.69534], [3.559868, 3.367463, 6.818797], [3.562045, 0.944462, 6.189553], [1.776303, 2.435092, 5.372998], [5.355881, 4.923156, 14.098143], [7.1266, 6.480663, 15.223359], [5.353633, 8.072712, 15.750405], [5.35478, 5.642155, 16.633243], [7.151012, 7.305978, 17.443753], [1.773342, 4.020382, -0.120659], [3.596297, 5.594501, 0.67226], [5.35203, 7.116809, 1.495859], [5.271013, 4.767209, 2.388112], [3.599189, 6.36327, 3.081937], [3.576784, 4.140263, 4.371325], [7.14102, 6.461171, 12.990817], [5.350295, 8.051123, 12.49748], [5.352022, 5.624814, 11.591821], [7.138827, 7.274437, 10.772804], [3.561058, 4.859165, 10.03131], [5.359382, 6.46603, 9.222325], [7.138992, 8.068446, 8.450805], [3.559975, 5.667226, 7.703462], [5.349556, 7.287686, 6.837349], [5.43496, 4.85708, 5.940623], [3.566161, 6.313601, 5.452693], [7.141668, 0.934863, 14.109323], [1.776581, 2.495642, 15.239437], [7.144713, 4.068427, 15.722037], [7.148471, 1.647819, 16.626014], [1.778516, 3.294611, 17.5109], [3.595809, 0.015878, -0.108361], [5.35124, 1.624641, 0.695822], [7.175083, 3.380168, 1.600755], [7.160024, 0.869469, 3.035154], [4.906861, 2.541032, 3.10685], [4.886815, 8.030231, 4.423789], [1.775475, 2.473341, 12.991604], [7.141777, 4.052254, 12.463431], [7.144757, 1.627838, 11.595057], [1.776477, 3.280878, 10.744558], [5.350458, 0.86147, 10.050918], [7.140545, 2.476718, 9.22233], [1.757041, 4.096995, 8.388145], [5.360904, 1.684049, 7.703674], [7.141776, 3.284199, 6.817468], [7.135201, 0.867847, 6.103718], [5.34895, 2.433916, 5.382816], [1.77221, 4.938892, 14.096529], [3.581646, 6.479765, 15.222481], [1.778178, 8.065634, 15.709763], [1.777785, 5.641254, 16.592518], [3.559092, 7.306252, 17.445222], [5.419623, 4.02125, -0.116791], [7.174018, 5.636736, 0.659516], [1.842005, 7.118735, 1.502296], [1.931722, 4.757248, 2.385724], [7.188251, 5.982074, 3.022886], [7.131422, 3.890633, 4.241088], [3.561571, 6.459972, 12.98896], [1.776018, 8.053731, 12.492579], [1.773066, 5.626473, 11.589554], [3.562737, 7.271346, 10.769637], [7.139926, 4.867328, 10.018612], [1.764898, 6.467981, 9.219667], [3.560889, 8.06486, 8.45886], [7.142053, 5.684903, 7.62469], [1.772349, 7.28915, 6.822491], [1.687821, 4.860918, 5.920918], [7.128405, 6.529629, 5.295574]]}}, {"cell": "Σ5(210) tilt boundary with one Ba", "site": "in place of one Cu, 0.6 Å from site 2, 15 neighbours at 2.77–3.22 Å and the next at 3.60", "energy_from_the_grain_eV": -2.217, "k_mesh": [5, 4, 2], "energy_eV": -582872.6035959254, "stress_GPa": [[-1.781, -0.0038, -0.0337], [-0.0038, -1.8291, -0.2926], [-0.0337, -0.2926, -3.1393]], "total_site_moment_bohr_magnetons": 0.0, "start_made_by": "relaxation in the learned potential PET-OMat", "start_angstrom": {"symbols": ["Cu", "Cu", "Cu", "Cu", "Cu", "Cu", "Cu", "Cu", "Cu", "Cu", "Cu", "Cu", "Cu", "Cu", "Cu", "Cu", "Cu", "Cu", "Cu", "Cu", "Cu", "Cu", "Cu", "Cu", "Cu", "Cu", "Cu", "Cu", "Cu", "Cu", "Cu", "Cu", "Cu", "Cu", "Cu", "Cu", "Cu", "Cu", "Cu", "Cu", "Cu", "Cu", "Cu", "Cu", "Cu", "Cu", "Cu", "Cu", "Cu", "Cu", "Cu", "Cu", "Cu", "Cu", "Cu", "Cu", "Cu", "Cu", "Cu", "Cu", "Cu", "Cu", "Cu", "Cu", "Cu", "Cu", "Cu", "Cu", "Cu", "Cu", "Cu", "Cu", "Cu", "Cu", "Cu", "Cu", "Cu", "Cu", "Cu", "Cu", "Cu", "Cu", "Cu", "Cu", "Cu", "Cu", "Ba", "Cu"], "cell": [[7.1536, 0.0, 0.0], [0.0, 7.997968, 0.0], [1.758593, 0.866447, 18.300013]], "positions": [[3.568655, 0.94268, 14.141798], [5.351489, 2.378661, 15.265394], [3.560924, 3.966175, 15.733363], [3.560341, 1.529613, 16.663396], [5.344635, 3.182236, 17.489007], [7.178628, -0.102548, -0.038504], [1.800137, 1.478349, 0.729268], [3.581396, 3.119368, 1.514061], [3.531276, 0.688535, 2.402666], [1.809157, 2.328151, 3.021427], [1.800177, 7.991519, 4.181777], [5.354049, 2.574756, 13.025177], [3.559445, 4.155696, 12.505925], [3.568973, 1.732621, 11.629046], [5.353966, 3.392315, 10.776518], [1.778326, 0.985278, 10.08014], [3.56572, 2.59739, 9.253662], [5.356241, 4.200268, 8.402612], [1.778668, 1.833866, 7.707528], [3.607544, 3.301768, 6.840485], [3.616932, 0.938458, 6.019465], [1.784145, 2.245748, 5.330691], [5.354779, 4.939424, 14.152062], [7.135846, 6.389335, 15.294839], [5.345645, 7.969295, 15.763312], [5.35346, 5.539197, 16.685303], [7.137914, 7.194571, 17.532978], [1.800023, 3.893611, -0.089778], [3.600221, 5.497204, 0.761066], [5.377673, 7.145577, 1.579785], [5.38652, 4.697272, 2.39536], [3.618496, 6.27316, 3.083116], [3.768064, 3.647926, 3.968727], [7.145858, 6.55999, 13.052499], [5.352815, 8.148174, 12.508966], [5.352448, 5.713782, 11.659685], [7.166929, 7.379167, 10.818259], [3.561456, 4.975039, 10.040553], [5.354683, 6.566298, 9.351576], [7.187766, 8.203218, 8.489804], [3.623687, 5.790482, 7.662112], [5.358127, 7.465298, 7.114443], [5.360535, 4.768653, 5.8309], [4.036334, 6.734132, 5.347516], [7.134447, 0.939165, 14.140761], [1.770312, 2.377723, 15.270147], [7.138305, 3.970955, 15.752755], [7.137028, 1.520607, 16.65661], [1.774744, 3.183531, 17.491835], [3.576891, -0.104033, -0.04007], [5.377422, 1.463061, 0.683626], [7.172498, 3.114436, 1.521738], [7.218937, 0.699137, 2.41367], [5.364272, 2.226392, 2.908304], [5.367944, 8.106753, 3.959712], [1.776367, 2.566825, 13.032823], [7.146977, 4.154936, 12.501139], [7.138924, 1.732212, 11.628129], [1.778039, 3.392261, 10.795749], [5.354568, 0.967044, 10.062894], [7.144602, 2.598186, 9.253178], [1.77897, 4.207458, 8.415482], [5.356205, 1.786208, 7.719976], [7.105435, 3.299716, 6.836646], [7.094706, 0.944564, 6.007244], [5.348798, 2.380864, 5.299644], [1.771625, 4.943802, 14.148319], [3.562307, 6.38169, 15.300752], [1.77643, 7.968328, 15.757514], [1.767194, 5.540043, 16.68253], [3.559105, 7.190314, 17.541823], [5.379171, 3.897837, -0.053129], [7.156502, 5.496506, 0.761129], [1.798222, 7.108124, 1.632562], [1.797838, 4.684837, 2.313119], [7.134896, 6.285795, 3.084914], [6.983958, 3.592822, 3.983968], [3.561067, 6.561566, 13.057603], [1.776551, 8.153984, 12.53111], [1.778236, 5.732586, 11.62415], [3.541663, 7.378458, 10.820186], [7.14792, 4.975487, 10.04147], [1.778003, 6.565138, 9.203026], [3.523878, 8.201084, 8.490993], [7.088552, 5.788883, 7.662899], [1.776449, 7.531587, 6.838485], [1.781782, 5.101745, 5.337219], [6.684404, 6.733287, 5.351014]]}, "relaxed_by_dft_angstrom": {"symbols": ["Cu", "Cu", "Cu", "Cu", "Cu", "Cu", "Cu", "Cu", "Cu", "Cu", "Cu", "Cu", "Cu", "Cu", "Cu", "Cu", "Cu", "Cu", "Cu", "Cu", "Cu", "Cu", "Cu", "Cu", "Cu", "Cu", "Cu", "Cu", "Cu", "Cu", "Cu", "Cu", "Cu", "Cu", "Cu", "Cu", "Cu", "Cu", "Cu", "Cu", "Cu", "Cu", "Cu", "Cu", "Cu", "Cu", "Cu", "Cu", "Cu", "Cu", "Cu", "Cu", "Cu", "Cu", "Cu", "Cu", "Cu", "Cu", "Cu", "Cu", "Cu", "Cu", "Cu", "Cu", "Cu", "Cu", "Cu", "Cu", "Cu", "Cu", "Cu", "Cu", "Cu", "Cu", "Cu", "Cu", "Cu", "Cu", "Cu", "Cu", "Cu", "Cu", "Cu", "Cu", "Cu", "Cu", "Ba", "Cu"], "cell": [[7.1536, 0.0, 0.0], [0.0, 7.997968, 0.0], [1.758593, 0.866447, 18.300013]], "positions": [[3.566836, 0.929961, 14.143602], [5.351118, 2.377233, 15.260911], [3.561055, 3.967726, 15.747747], [3.559843, 1.532811, 16.65776], [5.346779, 3.180822, 17.48714], [7.180896, -0.100405, -0.037382], [1.799592, 1.484873, 0.725318], [3.582812, 3.121484, 1.516378], [3.53382, 0.694832, 2.387856], [1.809862, 2.336683, 3.021915], [1.803866, 7.995969, 4.164792], [5.354758, 2.568313, 13.025477], [3.559617, 4.146115, 12.494926], [3.571128, 1.727911, 11.632631], [5.35426, 3.385777, 10.775368], [1.778265, 0.983673, 10.083232], [3.564924, 2.592863, 9.253021], [5.355939, 4.197859, 8.408322], [1.778969, 1.825019, 7.70633], [3.604663, 3.302347, 6.850809], [3.625015, 0.945168, 6.019437], [1.783717, 2.238226, 5.32962], [5.352704, 4.931173, 14.148594], [7.137877, 6.390118, 15.29157], [5.346659, 7.966883, 15.775379], [5.35366, 5.539812, 16.676645], [7.138394, 7.1943, 17.532886], [1.800834, 3.895114, -0.095654], [3.597112, 5.497033, 0.752536], [5.37714, 7.151153, 1.574056], [5.386064, 4.706598, 2.377379], [3.621224, 6.286893, 3.07164], [3.780257, 3.674698, 3.966933], [7.144877, 6.550767, 13.053896], [5.353221, 8.140655, 12.505103], [5.353838, 5.710524, 11.660642], [7.165791, 7.375826, 10.820522], [3.562011, 4.970611, 10.04939], [5.355555, 6.566457, 9.353811], [7.186481, 8.195669, 8.486626], [3.618938, 5.791416, 7.677932], [5.358028, 7.449424, 7.102698], [5.357931, 4.796821, 5.899612], [4.014622, 6.734766, 5.346443], [7.135525, 0.932553, 14.138871], [1.770148, 2.379718, 15.267221], [7.13769, 3.970484, 15.761231], [7.137481, 1.521219, 16.653222], [1.772455, 3.181783, 17.490814], [3.573964, -0.101735, -0.045139], [5.377212, 1.46682, 0.68527], [7.171195, 3.117678, 1.523067], [7.216542, 0.705308, 2.405512], [5.363548, 2.228169, 2.914976], [5.363831, 8.106329, 3.969792], [1.777271, 2.557722, 13.033512], [7.147545, 4.146854, 12.494227], [7.137579, 1.728808, 11.629571], [1.777925, 3.384234, 10.799421], [5.355238, 0.965448, 10.060967], [7.145864, 2.593941, 9.250548], [1.778316, 4.204477, 8.427863], [5.356188, 1.774079, 7.717228], [7.107091, 3.300897, 6.846283], [7.087412, 0.950632, 6.009723], [5.349186, 2.409043, 5.307571], [1.773256, 4.937815, 14.147536], [3.560426, 6.385178, 15.292484], [1.775997, 7.967961, 15.776782], [1.767368, 5.537802, 16.679432], [3.558472, 7.190405, 17.536015], [5.378143, 3.898162, -0.056865], [7.159001, 5.496729, 0.754427], [1.798315, 7.111256, 1.627368], [1.797671, 4.6904, 2.302185], [7.131565, 6.299436, 3.073581], [6.974101, 3.617306, 3.979628], [3.562914, 6.549849, 13.053076], [1.776751, 8.146669, 12.523577], [1.777527, 5.730899, 11.628996], [3.544155, 7.37571, 10.820088], [7.148087, 4.970926, 10.050901], [1.778528, 6.566315, 9.211845], [3.525434, 8.194855, 8.486649], [7.092801, 5.790178, 7.677818], [1.777246, 7.527146, 6.83065], [1.780577, 5.096689, 5.331989], [6.703754, 6.735497, 5.347868]]}}, {"cell": "clean Σ9(221) tilt boundary", "dft_version": "0.2.0", "k_mesh": [4, 4, 2], "energy_eV": -636592.3994712739, "stress_GPa": [[0.9708, -0.0, -0.0], [-0.0, -0.3315, -0.0619], [-0.0, -0.0619, -0.0917]], "total_site_moment_bohr_magnetons": 0.0, "start_made_by": "relaxation in the learned potential PET-OMat", "start_angstrom": {"symbols": ["Cu", "Cu", "Cu", "Cu", "Cu", "Cu", "Cu", "Cu", "Cu", "Cu", "Cu", "Cu", "Cu", "Cu", "Cu", "Cu", "Cu", "Cu", "Cu", "Cu", "Cu", "Cu", "Cu", "Cu", "Cu", "Cu", "Cu", "Cu", "Cu", "Cu", "Cu", "Cu", "Cu", "Cu", "Cu", "Cu", "Cu", "Cu", "Cu", "Cu", "Cu", "Cu", "Cu", "Cu", "Cu", "Cu", "Cu", "Cu", "Cu", "Cu", "Cu", "Cu", "Cu", "Cu", "Cu", "Cu", "Cu", "Cu", "Cu", "Cu", "Cu", "Cu", "Cu", "Cu", "Cu", "Cu", "Cu", "Cu", "Cu", "Cu", "Cu", "Cu", "Cu", "Cu", "Cu", "Cu", "Cu", "Cu", "Cu", "Cu", "Cu", "Cu", "Cu", "Cu", "Cu", "Cu", "Cu", "Cu", "Cu", "Cu", "Cu", "Cu", "Cu", "Cu", "Cu", "Cu"], "cell": [[7.587539, -0.0, -0.0], [-0.0, 7.587539, -0.0], [-0.0, 2.402721, 19.598203]], "positions": [[5.68812, 9.375625, 15.15162], [6.95271, 3.921961, 15.783178], [5.68812, 6.052104, 16.300645], [6.95271, 8.132839, 16.919518], [5.68812, 2.650113, 17.546011], [6.95271, 4.77967, 18.116128], [5.68812, 6.873918, 18.711357], [6.95271, 8.972831, 19.317715], [0.629761, 1.107482, 0.306869], [1.894351, 3.206395, 0.913228], [0.629761, 5.300643, 1.508456], [1.894351, 7.430201, 2.078573], [0.629761, 1.947474, 2.705067], [1.894351, 4.02821, 3.323939], [0.629761, 6.158352, 3.841406], [1.894351, 0.704688, 4.472964], [6.95271, 7.332763, 14.467547], [6.95271, 3.095107, 13.490438], [5.68812, 5.159107, 13.942937], [0.629761, 6.926762, 12.363475], [6.95271, 8.973816, 11.868933], [0.629761, 3.618457, 11.425226], [6.95271, 5.651525, 10.679329], [0.629761, 7.741264, 10.023437], [6.95271, 2.33905, 9.601147], [0.629761, 4.428788, 8.945255], [6.95271, 6.461857, 8.199358], [0.629761, 1.106497, 7.755652], [6.95271, 3.153552, 7.26111], [1.894351, 4.921206, 5.681647], [0.629761, 6.985206, 6.134146], [0.629761, 2.74755, 5.157038], [0.629761, 9.375625, 15.15162], [1.894351, 3.921961, 15.783178], [0.629761, 6.052104, 16.300645], [1.894351, 8.132839, 16.919518], [0.629761, 2.650113, 17.546011], [1.894351, 4.77967, 18.116128], [0.629761, 6.873918, 18.711357], [1.894351, 8.972831, 19.317715], [3.15894, 1.107482, 0.306869], [4.42353, 3.206395, 0.913228], [3.15894, 5.300643, 1.508456], [4.42353, 7.430201, 2.078573], [3.15894, 1.947474, 2.705067], [4.42353, 4.02821, 3.323939], [3.15894, 6.158352, 3.841406], [4.42353, 0.704688, 4.472964], [1.894351, 7.332763, 14.467547], [1.894351, 3.095107, 13.490438], [0.629761, 5.159107, 13.942937], [3.15894, 6.926762, 12.363475], [1.894351, 8.973816, 11.868933], [3.15894, 3.618457, 11.425226], [1.894351, 5.651525, 10.679329], [3.15894, 7.741264, 10.023437], [1.894351, 2.33905, 9.601147], [3.15894, 4.428788, 8.945255], [1.894351, 6.461857, 8.199358], [3.15894, 1.106497, 7.755652], [1.894351, 3.153552, 7.26111], [4.42353, 4.921206, 5.681647], [3.15894, 6.985206, 6.134146], [3.15894, 2.74755, 5.157038], [3.15894, 9.375625, 15.15162], [4.42353, 3.921961, 15.783178], [3.15894, 6.052104, 16.300645], [4.42353, 8.132839, 16.919518], [3.15894, 2.650113, 17.546011], [4.42353, 4.77967, 18.116128], [3.15894, 6.873918, 18.711357], [4.42353, 8.972831, 19.317715], [5.68812, 1.107482, 0.306869], [6.95271, 3.206395, 0.913228], [5.68812, 5.300643, 1.508456], [6.95271, 7.430201, 2.078573], [5.68812, 1.947474, 2.705067], [6.95271, 4.02821, 3.323939], [5.68812, 6.158352, 3.841406], [6.95271, 0.704688, 4.472964], [4.42353, 7.332763, 14.467547], [4.42353, 3.095107, 13.490438], [3.15894, 5.159107, 13.942937], [5.68812, 6.926762, 12.363475], [4.42353, 8.973816, 11.868933], [5.68812, 3.618457, 11.425226], [4.42353, 5.651525, 10.679329], [5.68812, 7.741264, 10.023437], [4.42353, 2.33905, 9.601147], [5.68812, 4.428788, 8.945255], [4.42353, 6.461857, 8.199358], [5.68812, 1.106497, 7.755652], [4.42353, 3.153552, 7.26111], [6.95271, 4.921206, 5.681647], [5.68812, 6.985206, 6.134146], [5.68812, 2.74755, 5.157038]]}, "relaxed_by_dft_angstrom": {"symbols": ["Cu", "Cu", "Cu", "Cu", "Cu", "Cu", "Cu", "Cu", "Cu", "Cu", "Cu", "Cu", "Cu", "Cu", "Cu", "Cu", "Cu", "Cu", "Cu", "Cu", "Cu", "Cu", "Cu", "Cu", "Cu", "Cu", "Cu", "Cu", "Cu", "Cu", "Cu", "Cu", "Cu", "Cu", "Cu", "Cu", "Cu", "Cu", "Cu", "Cu", "Cu", "Cu", "Cu", "Cu", "Cu", "Cu", "Cu", "Cu", "Cu", "Cu", "Cu", "Cu", "Cu", "Cu", "Cu", "Cu", "Cu", "Cu", "Cu", "Cu", "Cu", "Cu", "Cu", "Cu", "Cu", "Cu", "Cu", "Cu", "Cu", "Cu", "Cu", "Cu", "Cu", "Cu", "Cu", "Cu", "Cu", "Cu", "Cu", "Cu", "Cu", "Cu", "Cu", "Cu", "Cu", "Cu", "Cu", "Cu", "Cu", "Cu", "Cu", "Cu", "Cu", "Cu", "Cu", "Cu"], "cell": [[7.587539, 0.0, 0.0], [0.0, 7.587539, 0.0], [0.0, 2.402721, 19.598203]], "positions": [[5.68812, 9.375625, 15.15162], [6.95271, 3.921961, 15.783178], [5.68812, 6.052104, 16.300645], [6.95271, 8.132839, 16.919518], [5.68812, 2.650113, 17.546011], [6.95271, 4.77967, 18.116128], [5.68812, 6.873918, 18.711357], [6.95271, 8.972831, 19.317715], [0.629761, 1.107482, 0.306869], [1.894351, 3.206395, 0.913228], [0.629761, 5.300643, 1.508456], [1.894351, 7.430201, 2.078573], [0.629761, 1.947474, 2.705067], [1.894351, 4.02821, 3.323939], [0.629761, 6.158352, 3.841406], [1.894351, 0.704688, 4.472964], [6.95271, 7.332763, 14.467547], [6.95271, 3.095107, 13.490438], [5.68812, 5.159107, 13.942937], [0.629761, 6.926762, 12.363475], [6.95271, 8.973816, 11.868933], [0.629761, 3.618457, 11.425226], [6.95271, 5.651525, 10.679329], [0.629761, 7.741264, 10.023437], [6.95271, 2.33905, 9.601147], [0.629761, 4.428788, 8.945255], [6.95271, 6.461857, 8.199358], [0.629761, 1.106497, 7.755652], [6.95271, 3.153552, 7.26111], [1.894351, 4.921206, 5.681647], [0.629761, 6.985206, 6.134146], [0.629761, 2.74755, 5.157038], [0.629761, 9.375625, 15.15162], [1.894351, 3.921961, 15.783178], [0.629761, 6.052104, 16.300645], [1.894351, 8.132839, 16.919518], [0.629761, 2.650113, 17.546011], [1.894351, 4.77967, 18.116128], [0.629761, 6.873918, 18.711357], [1.894351, 8.972831, 19.317715], [3.15894, 1.107482, 0.306869], [4.42353, 3.206395, 0.913228], [3.15894, 5.300643, 1.508456], [4.42353, 7.430201, 2.078573], [3.15894, 1.947474, 2.705067], [4.42353, 4.02821, 3.323939], [3.15894, 6.158352, 3.841406], [4.42353, 0.704688, 4.472964], [1.894351, 7.332763, 14.467547], [1.894351, 3.095107, 13.490438], [0.629761, 5.159107, 13.942937], [3.15894, 6.926762, 12.363475], [1.894351, 8.973816, 11.868933], [3.15894, 3.618457, 11.425226], [1.894351, 5.651525, 10.679329], [3.15894, 7.741264, 10.023437], [1.894351, 2.33905, 9.601147], [3.15894, 4.428788, 8.945255], [1.894351, 6.461857, 8.199358], [3.15894, 1.106497, 7.755652], [1.894351, 3.153552, 7.26111], [4.42353, 4.921206, 5.681647], [3.15894, 6.985206, 6.134146], [3.15894, 2.74755, 5.157038], [3.15894, 9.375625, 15.15162], [4.42353, 3.921961, 15.783178], [3.15894, 6.052104, 16.300645], [4.42353, 8.132839, 16.919518], [3.15894, 2.650113, 17.546011], [4.42353, 4.77967, 18.116128], [3.15894, 6.873918, 18.711357], [4.42353, 8.972831, 19.317715], [5.68812, 1.107482, 0.306869], [6.95271, 3.206395, 0.913228], [5.68812, 5.300643, 1.508456], [6.95271, 7.430201, 2.078573], [5.68812, 1.947474, 2.705067], [6.95271, 4.02821, 3.323939], [5.68812, 6.158352, 3.841406], [6.95271, 0.704688, 4.472964], [4.42353, 7.332763, 14.467547], [4.42353, 3.095107, 13.490438], [3.15894, 5.159107, 13.942937], [5.68812, 6.926762, 12.363475], [4.42353, 8.973816, 11.868933], [5.68812, 3.618457, 11.425226], [4.42353, 5.651525, 10.679329], [5.68812, 7.741264, 10.023437], [4.42353, 2.33905, 9.601147], [5.68812, 4.428788, 8.945255], [4.42353, 6.461857, 8.199358], [5.68812, 1.106497, 7.755652], [4.42353, 3.153552, 7.26111], [6.95271, 4.921206, 5.681647], [5.68812, 6.985206, 6.134146], [5.68812, 2.74755, 5.157038]]}}, {"cell": "Σ9(221) tilt boundary with one Ba", "site": "interstitial, with like sites only 2.53 Å apart, 16 neighbours at 2.79–3.47 Å and the next at 3.76", "energy_from_the_grain_eV": -2.828, "k_mesh": [4, 4, 2], "energy_eV": -642554.5777404282, "stress_GPa": [[-1.9641, 0.5421, -1.1675], [0.5421, -6.0177, -0.6743], [-1.1675, -0.6743, -8.4741]], "total_site_moment_bohr_magnetons": 0.0, "start_made_by": "relaxation in the learned potential PET-OMat", "start_angstrom": {"symbols": ["Cu", "Cu", "Cu", "Cu", "Cu", "Cu", "Cu", "Cu", "Cu", "Cu", "Cu", "Cu", "Cu", "Cu", "Cu", "Cu", "Cu", "Cu", "Cu", "Cu", "Cu", "Cu", "Cu", "Cu", "Cu", "Cu", "Cu", "Cu", "Cu", "Cu", "Cu", "Cu", "Cu", "Cu", "Cu", "Cu", "Cu", "Cu", "Cu", "Cu", "Cu", "Cu", "Cu", "Cu", "Cu", "Cu", "Cu", "Cu", "Cu", "Cu", "Cu", "Cu", "Cu", "Cu", "Cu", "Cu", "Cu", "Cu", "Cu", "Cu", "Cu", "Cu", "Cu", "Cu", "Cu", "Cu", "Cu", "Cu", "Cu", "Cu", "Cu", "Cu", "Cu", "Cu", "Cu", "Cu", "Cu", "Cu", "Cu", "Cu", "Cu", "Cu", "Cu", "Cu", "Cu", "Cu", "Cu", "Cu", "Cu", "Cu", "Cu", "Cu", "Cu", "Cu", "Cu", "Cu", "Ba"], "cell": [[7.587539, 0.0, 0.0], [0.0, 7.587539, 0.0], [0.0, 2.402721, 19.598203]], "positions": [[5.949519, 9.499221, 15.434202], [7.131804, 3.990623, 16.158201], [5.989408, 6.094052, 16.596624], [7.181458, 8.182154, 17.108754], [5.833606, 2.682489, 17.740048], [7.137059, 4.832659, 18.36252], [5.831432, 6.916212, 18.876611], [7.073992, 9.001064, 19.453726], [0.735067, 1.124085, 0.464353], [1.968078, 3.219429, 0.991975], [0.685824, 5.305496, 1.571017], [1.930029, 7.420728, 2.163355], [0.634782, 1.929546, 2.774041], [1.872944, 4.016171, 3.338091], [0.61334, 6.125134, 3.854426], [1.826994, 0.673235, 4.522449], [6.940589, 7.40779, 14.694823], [7.495948, 1.792232, 13.463655], [5.058425, 5.856117, 14.474272], [0.284994, 7.191058, 12.252236], [6.39368, 9.025745, 11.528386], [0.27601, 3.434554, 10.948241], [6.685133, 5.652235, 10.504793], [0.32863, 7.749771, 9.885989], [6.61467, 2.250406, 9.308921], [0.391838, 4.428055, 8.721098], [6.74988, 6.457591, 8.112495], [0.346618, 1.060792, 7.562094], [6.723096, 3.101593, 7.124997], [1.849109, 4.869653, 5.666695], [0.553941, 6.884838, 6.095249], [0.514146, 2.721158, 5.100408], [0.871512, 9.608061, 15.546141], [2.128826, 4.01669, 15.936697], [0.91085, 6.15745, 16.30122], [2.123749, 8.153419, 17.070803], [0.826906, 2.712988, 17.797742], [2.050342, 4.842593, 18.236432], [0.783644, 6.906759, 18.813951], [2.023529, 8.980819, 19.444536], [3.246805, 1.129636, 0.415428], [4.500279, 3.207757, 1.008717], [3.218347, 5.299702, 1.576262], [4.449085, 7.430917, 2.155313], [3.158688, 1.929353, 2.757468], [4.400822, 4.014113, 3.345627], [3.141665, 6.121581, 3.854366], [4.354813, 0.671331, 4.517099], [1.825837, 7.96851, 14.16727], [2.524278, 2.820624, 13.496437], [2.64068, 5.767107, 14.388036], [2.844697, 6.903456, 12.242275], [1.569432, 9.070207, 11.68859], [2.762534, 3.554927, 11.093224], [1.561534, 5.649065, 10.561511], [2.860873, 7.727099, 9.916067], [1.622646, 2.233602, 9.355135], [2.897316, 4.406162, 8.757736], [1.695411, 6.463609, 8.143777], [2.88938, 1.04811, 7.590499], [1.668284, 3.081705, 7.140838], [4.372751, 4.867008, 5.674019], [3.06905, 6.896054, 6.086107], [3.045481, 2.715864, 5.106459], [3.385496, 9.52126, 15.48713], [4.640155, 3.975057, 15.844973], [3.455011, 6.109912, 16.536832], [4.652482, 8.163594, 17.058809], [3.332973, 2.709351, 17.731441], [4.600944, 4.794694, 18.257037], [3.318159, 6.902345, 18.846667], [4.540876, 8.995107, 19.441802], [5.782299, 1.120365, 0.438389], [7.028093, 3.225635, 1.040168], [5.739933, 5.311641, 1.587053], [6.98307, 7.428436, 2.17187], [5.691993, 1.925891, 2.770971], [6.927911, 4.020578, 3.352816], [5.664381, 6.128875, 3.853783], [6.888594, 0.67333, 4.536125], [4.380898, 8.036554, 14.016833], [5.047062, 2.776459, 13.460927], [3.954811, 4.762792, 12.724623], [5.410653, 6.832858, 12.228494], [3.994666, 9.031984, 11.733962], [5.363083, 3.600066, 11.119695], [4.112177, 5.643952, 10.468663], [5.356911, 7.688168, 9.850136], [4.130899, 2.259783, 9.424615], [5.450276, 4.414074, 8.756053], [4.212215, 6.420823, 8.099432], [5.392539, 1.054709, 7.551503], [4.188434, 3.089749, 7.170962], [6.904732, 4.881235, 5.657718], [5.599379, 6.886547, 6.083806], [5.562216, 2.71417, 5.105844], [7.622057, 4.669922, 13.454732]]}, "relaxed_by_dft_angstrom": {"symbols": ["Cu", "Cu", "Cu", "Cu", "Cu", "Cu", "Cu", "Cu", "Cu", "Cu", "Cu", "Cu", "Cu", "Cu", "Cu", "Cu", "Cu", "Cu", "Cu", "Cu", "Cu", "Cu", "Cu", "Cu", "Cu", "Cu", "Cu", "Cu", "Cu", "Cu", "Cu", "Cu", "Cu", "Cu", "Cu", "Cu", "Cu", "Cu", "Cu", "Cu", "Cu", "Cu", "Cu", "Cu", "Cu", "Cu", "Cu", "Cu", "Cu", "Cu", "Cu", "Cu", "Cu", "Cu", "Cu", "Cu", "Cu", "Cu", "Cu", "Cu", "Cu", "Cu", "Cu", "Cu", "Cu", "Cu", "Cu", "Cu", "Cu", "Cu", "Cu", "Cu", "Cu", "Cu", "Cu", "Cu", "Cu", "Cu", "Cu", "Cu", "Cu", "Cu", "Cu", "Cu", "Cu", "Cu", "Cu", "Cu", "Cu", "Cu", "Cu", "Cu", "Cu", "Cu", "Cu", "Cu", "Ba"], "cell": [[7.587539, 0.0, 0.0], [0.0, 7.587539, 0.0], [0.0, 2.402721, 19.598203]], "positions": [[5.948029, 9.511699, 15.43123], [7.1333, 3.997668, 16.148382], [5.98993, 6.097322, 16.589802], [7.179996, 8.186275, 17.107015], [5.834471, 2.689262, 17.734964], [7.140039, 4.837779, 18.354051], [5.828536, 6.918099, 18.872552], [7.071727, 9.004464, 19.450577], [0.734879, 1.124219, 0.460636], [1.965895, 3.220632, 0.992225], [0.683037, 5.306292, 1.573164], [1.931344, 7.419318, 2.164451], [0.637866, 1.928929, 2.771565], [1.87536, 4.017111, 3.339034], [0.619009, 6.125876, 3.860803], [1.834129, 0.67285, 4.51968], [6.931864, 7.417788, 14.696126], [7.489074, 1.787507, 13.464985], [5.06908, 5.845803, 14.463815], [0.278101, 7.181524, 12.248241], [6.401139, 9.026166, 11.526899], [0.27775, 3.438943, 10.945663], [6.680802, 5.652511, 10.504135], [0.326432, 7.751531, 9.887966], [6.611619, 2.255472, 9.31042], [0.384036, 4.425, 8.722937], [6.748749, 6.459088, 8.118175], [0.333433, 1.057466, 7.572261], [6.712905, 3.097625, 7.125369], [1.864657, 4.867583, 5.66717], [0.567189, 6.888107, 6.099444], [0.517968, 2.723064, 5.098399], [0.87462, 9.610144, 15.541534], [2.125597, 4.022668, 15.941709], [0.910524, 6.162339, 16.308238], [2.124511, 8.158364, 17.069753], [0.824145, 2.717603, 17.7909], [2.051182, 4.847487, 18.236886], [0.78068, 6.912262, 18.813921], [2.02083, 8.984447, 19.442439], [3.246302, 1.132245, 0.416637], [4.498814, 3.207745, 1.011157], [3.215343, 5.300488, 1.575382], [4.453286, 7.429501, 2.1519], [3.161823, 1.928128, 2.758975], [4.403449, 4.015986, 3.344348], [3.149253, 6.121164, 3.856929], [4.362564, 0.669244, 4.511776], [1.81552, 7.964456, 14.162938], [2.534172, 2.793955, 13.484226], [2.657021, 5.773043, 14.393424], [2.836862, 6.898189, 12.2425], [1.563037, 9.063026, 11.687794], [2.767088, 3.547837, 11.091403], [1.56127, 5.645455, 10.556004], [2.858426, 7.723486, 9.915314], [1.618626, 2.234048, 9.356902], [2.892832, 4.404614, 8.763445], [1.695577, 6.461508, 8.148417], [2.875508, 1.046059, 7.590506], [1.658164, 3.079977, 7.143922], [4.387568, 4.863967, 5.675664], [3.081174, 6.895452, 6.086608], [3.049404, 2.718972, 5.105202], [3.38608, 9.53333, 15.486162], [4.63551, 3.984655, 15.854549], [3.45817, 6.113444, 16.540271], [4.651853, 8.170993, 17.060267], [3.330053, 2.712538, 17.732527], [4.600521, 4.798972, 18.259264], [3.316501, 6.906276, 18.847352], [4.541006, 8.997467, 19.440266], [5.785286, 1.124023, 0.434919], [7.026843, 3.226796, 1.036833], [5.740008, 5.310262, 1.586839], [6.985417, 7.42639, 2.173606], [5.696466, 1.923547, 2.770669], [6.930459, 4.020184, 3.353734], [5.669397, 6.12734, 3.858105], [6.895806, 0.672756, 4.536709], [4.362292, 8.023536, 14.031305], [5.03388, 2.761227, 13.453783], [3.94974, 4.756683, 12.726662], [5.402574, 6.842014, 12.228431], [3.997631, 9.019158, 11.729152], [5.361135, 3.59506, 11.11734], [4.110603, 5.639023, 10.474288], [5.354974, 7.687995, 9.854245], [4.126822, 2.256828, 9.42289], [5.443548, 4.414216, 8.761188], [4.209983, 6.423043, 8.10669], [5.379186, 1.050971, 7.55877], [4.180002, 3.088697, 7.175553], [6.920206, 4.879846, 5.659855], [5.61143, 6.887715, 6.085658], [5.563591, 2.717527, 5.101831], [7.642974, 4.662742, 13.445788]]}}, {"cell": "Σ9(221) tilt boundary with one Ba", "site": "in place of one Cu, 1.2 Å from site 8, with like sites only 2.53 Å apart, 12 neighbours at 2.91–3.20 Å and the next at 3.50", "energy_from_the_grain_eV": -2.425, "k_mesh": [4, 4, 2], "energy_eV": -635923.5502129904, "stress_GPa": [[-1.6717, -0.0, -0.0], [-0.0, -4.5674, -1.5337], [-0.0, -1.5337, -6.1318]], "total_site_moment_bohr_magnetons": 0.0, "start_made_by": "relaxation in the learned potential PET-OMat", "start_angstrom": {"symbols": ["Cu", "Cu", "Cu", "Cu", "Cu", "Cu", "Cu", "Cu", "Cu", "Cu", "Cu", "Cu", "Cu", "Cu", "Cu", "Ba", "Cu", "Cu", "Cu", "Cu", "Cu", "Cu", "Cu", "Cu", "Cu", "Cu", "Cu", "Cu", "Cu", "Cu", "Cu", "Cu", "Cu", "Cu", "Cu", "Cu", "Cu", "Cu", "Cu", "Cu", "Cu", "Cu", "Cu", "Cu", "Cu", "Cu", "Cu", "Cu", "Cu", "Cu", "Cu", "Cu", "Cu", "Cu", "Cu", "Cu", "Cu", "Cu", "Cu", "Cu", "Cu", "Cu", "Cu", "Cu", "Cu", "Cu", "Cu", "Cu", "Cu", "Cu", "Cu", "Cu", "Cu", "Cu", "Cu", "Cu", "Cu", "Cu", "Cu", "Cu", "Cu", "Cu", "Cu", "Cu", "Cu", "Cu", "Cu", "Cu", "Cu", "Cu", "Cu", "Cu", "Cu", "Cu", "Cu", "Cu"], "cell": [[7.587539, 0.0, 0.0], [0.0, 7.587539, 0.0], [0.0, 2.402721, 19.598203]], "positions": [[5.689066, 9.41311, 15.101904], [6.953373, 3.96306, 15.755212], [5.689066, 6.042425, 16.283885], [6.952642, 8.140745, 16.877438], [5.689066, 2.642684, 17.468036], [6.955813, 4.743375, 18.062612], [5.689066, 6.833639, 18.631003], [6.95114, 8.934464, 19.215339], [0.636515, 1.036298, 0.226553], [1.895296, 3.096206, 0.789208], [0.6312, 5.214721, 1.327945], [1.895296, 7.336139, 1.992638], [0.638562, 1.796806, 2.649386], [1.895296, 3.871807, 3.055068], [0.581062, 6.005001, 3.600994], [1.895296, 0.189358, 5.582283], [6.945806, 7.352834, 14.551432], [6.943253, 3.221151, 13.523641], [5.689066, 5.272519, 13.86492], [0.608646, 7.19058, 12.499651], [6.944564, 9.200258, 11.892158], [0.624534, 3.7849, 11.514261], [6.938235, 5.870457, 10.839312], [0.614216, 7.973207, 10.211638], [6.91294, 2.575281, 9.627526], [0.632104, 4.600567, 9.196854], [6.916726, 6.805877, 8.428012], [0.585519, 1.309254, 7.962112], [6.95521, 3.333942, 7.242951], [1.895296, 4.702927, 5.216208], [0.619805, 5.466214, 7.040011], [0.539153, 2.721293, 5.006668], [0.627993, 9.410801, 15.095504], [1.895296, 3.960305, 15.762919], [0.630745, 6.046041, 16.280277], [1.895296, 8.143791, 16.87353], [0.629216, 2.640369, 17.472122], [1.895296, 4.740963, 18.058841], [0.63205, 6.831392, 18.619284], [1.895296, 8.936922, 19.216055], [3.154078, 1.036298, 0.226553], [4.420624, 3.117534, 0.798088], [3.159392, 5.214721, 1.327945], [4.414593, 7.35306, 1.945513], [3.152031, 1.796806, 2.649386], [4.44906, 3.885208, 3.108976], [3.209531, 6.005001, 3.600994], [4.496238, 0.555418, 4.335639], [1.895296, 7.354008, 14.546879], [1.895296, 3.223813, 13.536741], [0.630155, 5.26044, 13.884159], [3.181947, 7.19058, 12.499651], [1.895296, 9.16717, 11.948088], [3.166058, 3.7849, 11.514261], [1.895296, 5.836238, 10.962041], [3.176377, 7.973207, 10.211638], [1.895296, 2.52682, 9.68466], [3.158489, 4.600567, 9.196854], [1.895296, 6.762416, 8.59955], [3.205073, 1.309254, 7.962112], [1.895296, 3.288053, 7.236993], [4.507098, 4.812362, 5.310275], [3.170788, 5.466214, 7.040011], [3.251439, 2.721293, 5.006668], [3.1626, 9.410801, 15.095504], [4.424759, 3.96306, 15.755212], [3.159848, 6.046041, 16.280277], [4.42549, 8.140745, 16.877438], [3.161377, 2.640369, 17.472122], [4.422319, 4.743375, 18.062612], [3.158543, 6.831392, 18.619284], [4.426991, 8.934464, 19.215339], [5.689066, 1.042886, 0.211894], [6.957508, 3.117534, 0.798088], [5.689066, 5.230381, 1.367396], [6.963539, 7.35306, 1.945513], [5.689066, 1.837875, 2.582201], [6.929072, 3.885208, 3.108976], [5.689066, 6.102556, 3.666905], [6.881894, 0.555418, 4.335639], [4.432326, 7.352834, 14.551432], [4.434879, 3.221151, 13.523641], [3.160438, 5.26044, 13.884159], [5.689066, 7.202364, 12.460592], [4.433568, 9.200258, 11.892158], [5.689066, 3.825707, 11.465437], [4.439897, 5.870457, 10.839312], [5.689066, 8.024486, 10.118545], [4.465192, 2.575281, 9.627526], [5.689066, 4.687921, 8.953711], [4.461406, 6.805877, 8.428012], [5.689066, 1.256791, 7.62136], [4.422922, 3.333942, 7.242951], [6.871033, 4.812362, 5.310275], [5.689066, 6.833605, 6.190155], [5.689066, 2.537236, 5.195979]]}, "relaxed_by_dft_angstrom": {"symbols": ["Cu", "Cu", "Cu", "Cu", "Cu", "Cu", "Cu", "Cu", "Cu", "Cu", "Cu", "Cu", "Cu", "Cu", "Cu", "Ba", "Cu", "Cu", "Cu", "Cu", "Cu", "Cu", "Cu", "Cu", "Cu", "Cu", "Cu", "Cu", "Cu", "Cu", "Cu", "Cu", "Cu", "Cu", "Cu", "Cu", "Cu", "Cu", "Cu", "Cu", "Cu", "Cu", "Cu", "Cu", "Cu", "Cu", "Cu", "Cu", "Cu", "Cu", "Cu", "Cu", "Cu", "Cu", "Cu", "Cu", "Cu", "Cu", "Cu", "Cu", "Cu", "Cu", "Cu", "Cu", "Cu", "Cu", "Cu", "Cu", "Cu", "Cu", "Cu", "Cu", "Cu", "Cu", "Cu", "Cu", "Cu", "Cu", "Cu", "Cu", "Cu", "Cu", "Cu", "Cu", "Cu", "Cu", "Cu", "Cu", "Cu", "Cu", "Cu", "Cu", "Cu", "Cu", "Cu", "Cu"], "cell": [[7.587539, 0.0, 0.0], [0.0, 7.587539, 0.0], [0.0, 2.402721, 19.598203]], "positions": [[5.689066, 9.410226, 15.101629], [6.953126, 3.960945, 15.750859], [5.689066, 6.039395, 16.287843], [6.953784, 8.14036, 16.879249], [5.689066, 2.641244, 17.465905], [6.956045, 4.741235, 18.063221], [5.689066, 6.832798, 18.632085], [6.951232, 8.933677, 19.218061], [0.636406, 1.034395, 0.224782], [1.895296, 3.09359, 0.788767], [0.632144, 5.210847, 1.331186], [1.895296, 7.333022, 1.987765], [0.635287, 1.797641, 2.645726], [1.895296, 3.868321, 3.057052], [0.582605, 6.00468, 3.600656], [1.895296, 0.205023, 5.579886], [6.945047, 7.344887, 14.555847], [6.941369, 3.220403, 13.520011], [5.689066, 5.272215, 13.86944], [0.608088, 7.194919, 12.50031], [6.944401, 9.202599, 11.886508], [0.623199, 3.783798, 11.509108], [6.937982, 5.874639, 10.830605], [0.613733, 7.972184, 10.21241], [6.913606, 2.576154, 9.625433], [0.633595, 4.602824, 9.197346], [6.920504, 6.803211, 8.426603], [0.588291, 1.309074, 7.971022], [6.956992, 3.325637, 7.238939], [1.895296, 4.701891, 5.215644], [0.625958, 5.458463, 7.046169], [0.534594, 2.73004, 5.001943], [0.626866, 9.409603, 15.09488], [1.895296, 3.958786, 15.758368], [0.629842, 6.042251, 16.281741], [1.895296, 8.143942, 16.869923], [0.629694, 2.639502, 17.46965], [1.895296, 4.74067, 18.05692], [0.632253, 6.8315, 18.619802], [1.895296, 8.934595, 19.214661], [3.154187, 1.034395, 0.224782], [4.42062, 3.11834, 0.800885], [3.158449, 5.210847, 1.331186], [4.413419, 7.352523, 1.947489], [3.155305, 1.797641, 2.645726], [4.450731, 3.887684, 3.116891], [3.207987, 6.00468, 3.600656], [4.497525, 0.558242, 4.336995], [1.895296, 7.345151, 14.550471], [1.895296, 3.222555, 13.534512], [0.62976, 5.258828, 13.884225], [3.182504, 7.194919, 12.50031], [1.895296, 9.170978, 11.940903], [3.167394, 3.783798, 11.509108], [1.895296, 5.837037, 10.965076], [3.17686, 7.972184, 10.21241], [1.895296, 2.527418, 9.683677], [3.156997, 4.602824, 9.197346], [1.895296, 6.760546, 8.607606], [3.202301, 1.309074, 7.971022], [1.895296, 3.287755, 7.240964], [4.505444, 4.823338, 5.317233], [3.164635, 5.458463, 7.046169], [3.255999, 2.73004, 5.001943], [3.163727, 9.409603, 15.09488], [4.425005, 3.960945, 15.750859], [3.160751, 6.042251, 16.281741], [4.424348, 8.14036, 16.879249], [3.160898, 2.639502, 17.46965], [4.422086, 4.741235, 18.063221], [3.15834, 6.8315, 18.619802], [4.4269, 8.933677, 19.218061], [5.689066, 1.043026, 0.213323], [6.957512, 3.11834, 0.800885], [5.689066, 5.229841, 1.371329], [6.964713, 7.352523, 1.947489], [5.689066, 1.836247, 2.584562], [6.927401, 3.887684, 3.116891], [5.689066, 6.105981, 3.669872], [6.880607, 0.558242, 4.336995], [4.433084, 7.344887, 14.555847], [4.436763, 3.220403, 13.520011], [3.160832, 5.258828, 13.884225], [5.689066, 7.205782, 12.458958], [4.433731, 9.202599, 11.886508], [5.689066, 3.828486, 11.457203], [4.44015, 5.874639, 10.830605], [5.689066, 8.023995, 10.115014], [4.464526, 2.576154, 9.625433], [5.689066, 4.685546, 8.949797], [4.457628, 6.803211, 8.426603], [5.689066, 1.25625, 7.640128], [4.42114, 3.325637, 7.238939], [6.872687, 4.823338, 5.317233], [5.689066, 6.842195, 6.192553], [5.689066, 2.555585, 5.175307]]}}, {"cell": "Σ9(221) tilt boundary with one Ba", "site": "in place of one Cu, 1.0 Å from site 11, with like sites only 2.51 Å apart, 16 neighbours at 2.83–3.54 Å and the next at 3.82", "energy_from_the_grain_eV": -1.979, "k_mesh": [4, 4, 2], "energy_eV": -635923.2836169549, "stress_GPa": [[-1.479, -0.129, 0.4915], [-0.129, -4.1087, -0.2218], [0.4915, -0.2218, -5.2425]], "total_site_moment_bohr_magnetons": 0.0, "start_made_by": "relaxation in the learned potential PET-OMat", "start_angstrom": {"symbols": ["Cu", "Cu", "Cu", "Cu", "Cu", "Cu", "Cu", "Cu", "Cu", "Cu", "Cu", "Cu", "Cu", "Cu", "Cu", "Cu", "Cu", "Cu", "Cu", "Cu", "Cu", "Cu", "Cu", "Cu", "Cu", "Cu", "Cu", "Cu", "Cu", "Cu", "Cu", "Cu", "Cu", "Cu", "Ba", "Cu", "Cu", "Cu", "Cu", "Cu", "Cu", "Cu", "Cu", "Cu", "Cu", "Cu", "Cu", "Cu", "Cu", "Cu", "Cu", "Cu", "Cu", "Cu", "Cu", "Cu", "Cu", "Cu", "Cu", "Cu", "Cu", "Cu", "Cu", "Cu", "Cu", "Cu", "Cu", "Cu", "Cu", "Cu", "Cu", "Cu", "Cu", "Cu", "Cu", "Cu", "Cu", "Cu", "Cu", "Cu", "Cu", "Cu", "Cu", "Cu", "Cu", "Cu", "Cu", "Cu", "Cu", "Cu", "Cu", "Cu", "Cu", "Cu", "Cu", "Cu"], "cell": [[7.587539, 0.0, 0.0], [0.0, 7.587539, 0.0], [0.0, 2.402721, 19.598203]], "positions": [[5.510982, 9.355465, 15.428902], [6.77637, 3.813911, 15.921466], [5.539596, 6.044164, 16.474746], [6.834803, 8.201731, 17.143862], [5.580825, 2.684201, 17.736549], [6.898873, 4.797133, 18.199297], [5.647405, 6.868747, 18.848872], [6.910879, 8.994067, 19.460079], [0.597529, 1.127977, 0.396344], [1.860051, 3.208859, 0.994129], [0.607559, 5.296776, 1.589815], [1.883482, 7.436209, 2.177354], [0.631429, 1.944012, 2.764399], [1.903375, 4.028018, 3.368039], [0.64059, 6.143445, 3.882979], [1.922135, 0.703585, 4.540181], [6.634645, 8.142123, 13.78212], [6.667726, 2.928855, 13.629165], [5.45172, 5.043557, 14.054424], [0.794025, 7.052311, 12.201462], [7.219054, 9.097257, 11.703321], [0.826828, 3.533732, 11.1178], [7.100104, 5.636178, 10.496378], [0.769969, 7.782391, 9.888564], [7.021294, 2.337962, 9.482725], [0.721433, 4.422201, 8.75646], [7.021109, 6.466188, 8.165236], [0.69882, 1.094138, 7.631002], [7.001862, 3.087562, 7.192874], [1.930036, 4.905295, 5.706041], [0.678336, 6.926652, 6.130798], [0.667923, 2.751539, 5.139558], [0.533545, 9.407266, 15.332451], [1.870287, 3.816109, 15.894774], [0.553479, 6.272, 15.299383], [1.841661, 8.190116, 17.161294], [0.557997, 2.684424, 17.674061], [1.829801, 4.801535, 18.188641], [0.569049, 6.873633, 18.802308], [1.84237, 8.99219, 19.469693], [3.123578, 1.122895, 0.445076], [4.396792, 3.216789, 1.027459], [3.136496, 5.300039, 1.600121], [4.41576, 7.432457, 2.183579], [3.159066, 1.949845, 2.782773], [4.433677, 4.038536, 3.394336], [3.172784, 6.145031, 3.897158], [4.451424, 0.701451, 4.535068], [2.13157, 8.217113, 13.805017], [1.611263, 3.090514, 13.479782], [-0.005914, 4.917476, 12.78226], [3.32767, 6.800043, 12.286331], [2.214265, 9.079355, 11.648821], [3.271056, 3.720526, 11.496961], [1.987144, 5.648768, 10.585748], [3.323633, 7.710218, 9.977928], [2.016745, 2.308864, 9.432993], [3.228532, 4.392257, 8.870917], [1.980485, 6.456045, 8.172663], [3.252652, 1.061648, 7.72517], [1.979773, 3.093052, 7.180039], [4.460943, 4.900353, 5.765463], [3.206441, 6.95185, 6.140435], [3.213123, 2.747029, 5.153738], [3.100226, 9.386004, 15.489553], [4.308217, 3.938691, 15.904277], [3.156952, 6.047926, 16.444614], [4.341271, 8.104969, 17.121511], [3.110146, 2.691537, 17.756358], [4.362444, 4.79033, 18.281216], [3.087805, 6.864699, 18.844859], [4.377267, 8.97085, 19.467222], [5.657007, 1.120813, 0.437089], [6.929997, 3.20899, 0.997615], [5.670567, 5.302217, 1.604354], [6.946204, 7.436383, 2.172577], [5.691351, 1.949617, 2.782504], [6.959742, 4.029273, 3.375179], [5.699319, 6.148573, 3.905546], [6.987071, 0.703702, 4.535612], [4.360199, 7.274705, 14.532563], [4.15013, 2.893366, 13.60559], [3.006684, 5.084175, 13.93025], [5.798829, 6.608575, 12.281506], [4.730944, 8.868229, 11.964929], [5.780379, 3.647559, 11.457454], [4.524755, 5.601215, 10.52812], [5.827616, 7.729618, 10.036848], [4.504178, 2.335381, 9.691864], [5.774852, 4.389758, 8.851077], [4.504928, 6.428101, 8.169583], [5.745559, 1.068714, 7.78006], [4.488908, 3.073264, 7.270827], [6.978157, 4.910873, 5.720751], [5.732477, 6.979352, 6.148718], [5.717097, 2.746004, 5.160994]]}, "relaxed_by_dft_angstrom": {"symbols": ["Cu", "Cu", "Cu", "Cu", "Cu", "Cu", "Cu", "Cu", "Cu", "Cu", "Cu", "Cu", "Cu", "Cu", "Cu", "Cu", "Cu", "Cu", "Cu", "Cu", "Cu", "Cu", "Cu", "Cu", "Cu", "Cu", "Cu", "Cu", "Cu", "Cu", "Cu", "Cu", "Cu", "Cu", "Ba", "Cu", "Cu", "Cu", "Cu", "Cu", "Cu", "Cu", "Cu", "Cu", "Cu", "Cu", "Cu", "Cu", "Cu", "Cu", "Cu", "Cu", "Cu", "Cu", "Cu", "Cu", "Cu", "Cu", "Cu", "Cu", "Cu", "Cu", "Cu", "Cu", "Cu", "Cu", "Cu", "Cu", "Cu", "Cu", "Cu", "Cu", "Cu", "Cu", "Cu", "Cu", "Cu", "Cu", "Cu", "Cu", "Cu", "Cu", "Cu", "Cu", "Cu", "Cu", "Cu", "Cu", "Cu", "Cu", "Cu", "Cu", "Cu", "Cu", "Cu", "Cu"], "cell": [[7.587539, 0.0, 0.0], [0.0, 7.587539, 0.0], [0.0, 2.402721, 19.598203]], "positions": [[5.510918, 9.351495, 15.422858], [6.77105, 3.82151, 15.909599], [5.543147, 6.048245, 16.464204], [6.838036, 8.214602, 17.14629], [5.584132, 2.692005, 17.72833], [6.898036, 4.802058, 18.199219], [5.651012, 6.874561, 18.843726], [6.914869, 9.000877, 19.458676], [0.598021, 1.133151, 0.396256], [1.860572, 3.211679, 0.995446], [0.607615, 5.298326, 1.59402], [1.882319, 7.434918, 2.17775], [0.629242, 1.941141, 2.764764], [1.901051, 4.028394, 3.366243], [0.638005, 6.144272, 3.888571], [1.920769, 0.699997, 4.537078], [6.650182, 8.124939, 13.796946], [6.652849, 2.920871, 13.622471], [5.440396, 5.051419, 14.045267], [0.800437, 7.036931, 12.19851], [7.225699, 9.082097, 11.712696], [0.822739, 3.534043, 11.126631], [7.102421, 5.63346, 10.497942], [0.772967, 7.779394, 9.893962], [7.02258, 2.334394, 9.491204], [0.723262, 4.417407, 8.766319], [7.021911, 6.462044, 8.168193], [0.701566, 1.089841, 7.645206], [7.006053, 3.086074, 7.198087], [1.923763, 4.900687, 5.70291], [0.676572, 6.928473, 6.135246], [0.665834, 2.750027, 5.136948], [0.529711, 9.424005, 15.335828], [1.882025, 3.818728, 15.89092], [0.566072, 6.274184, 15.32379], [1.844246, 8.204522, 17.16794], [0.560167, 2.698674, 17.669668], [1.838221, 4.805672, 18.192947], [0.57178, 6.882285, 18.80897], [1.842649, 8.999262, 19.470477], [3.125149, 1.124215, 0.443464], [4.398115, 3.216683, 1.023841], [3.138626, 5.30217, 1.596122], [4.414436, 7.432984, 2.18469], [3.156838, 1.949622, 2.780758], [4.431423, 4.039306, 3.391546], [3.168556, 6.143156, 3.898962], [4.448659, 0.699, 4.53181], [2.115005, 8.212691, 13.805251], [1.597709, 3.088204, 13.481683], [-0.022477, 4.914768, 12.788892], [3.328902, 6.800716, 12.290837], [2.21403, 9.072948, 11.655001], [3.272316, 3.703543, 11.475567], [1.992438, 5.643993, 10.585736], [3.326889, 7.708942, 9.985376], [2.016023, 2.310177, 9.441421], [3.232078, 4.388604, 8.87597], [1.981846, 6.453111, 8.180451], [3.255588, 1.056906, 7.73559], [1.980391, 3.089352, 7.184232], [4.45407, 4.896254, 5.760502], [3.203322, 6.950001, 6.144309], [3.210557, 2.748394, 5.150105], [3.096974, 9.381068, 15.48118], [4.312461, 3.935115, 15.897547], [3.165763, 6.046234, 16.439074], [4.342901, 8.11033, 17.118905], [3.114477, 2.697312, 17.751284], [4.366987, 4.798574, 18.274919], [3.089141, 6.869337, 18.841342], [4.380516, 8.976114, 19.46313], [5.657216, 1.121475, 0.433864], [6.930269, 3.211382, 0.997111], [5.670062, 5.303681, 1.600997], [6.94492, 7.435038, 2.172072], [5.690068, 1.948556, 2.780433], [6.958608, 4.0288, 3.373679], [5.697405, 6.147053, 3.905895], [6.982546, 0.69854, 4.533082], [4.352291, 7.276786, 14.527369], [4.138246, 2.901092, 13.599243], [3.002936, 5.076892, 13.925811], [5.80343, 6.624183, 12.276699], [4.733517, 8.881233, 11.959795], [5.784915, 3.641156, 11.444488], [4.527215, 5.599018, 10.535851], [5.828575, 7.728387, 10.034244], [4.505378, 2.328791, 9.679497], [5.775907, 4.386635, 8.856977], [4.506294, 6.426614, 8.17795], [5.74977, 1.065997, 7.782503], [4.491029, 3.070462, 7.272288], [6.972524, 4.907352, 5.717788], [5.727115, 6.975672, 6.151336], [5.716349, 2.747847, 5.15802]]}}, {"cell": "clean Σ5(100) twist boundary", "dft_version": "0.2.0", "k_mesh": [4, 4, 2], "energy_eV": -663116.5369925527, "stress_GPa": [[1.9178, -0.0, -0.0], [-0.0, 1.9178, -0.0], [-0.0, -0.0, 0.3681]], "total_site_moment_bohr_magnetons": 0.0, "start_made_by": "relaxation in the learned potential PET-OMat", "start_angstrom": {"symbols": ["Cu", "Cu", "Cu", "Cu", "Cu", "Cu", "Cu", "Cu", "Cu", "Cu", "Cu", "Cu", "Cu", "Cu", "Cu", "Cu", "Cu", "Cu", "Cu", "Cu", "Cu", "Cu", "Cu", "Cu", "Cu", "Cu", "Cu", "Cu", "Cu", "Cu", "Cu", "Cu", "Cu", "Cu", "Cu", "Cu", "Cu", "Cu", "Cu", "Cu", "Cu", "Cu", "Cu", "Cu", "Cu", "Cu", "Cu", "Cu", "Cu", "Cu", "Cu", "Cu", "Cu", "Cu", "Cu", "Cu", "Cu", "Cu", "Cu", "Cu", "Cu", "Cu", "Cu", "Cu", "Cu", "Cu", "Cu", "Cu", "Cu", "Cu", "Cu", "Cu", "Cu", "Cu", "Cu", "Cu", "Cu", "Cu", "Cu", "Cu", "Cu", "Cu", "Cu", "Cu", "Cu", "Cu", "Cu", "Cu", "Cu", "Cu", "Cu", "Cu", "Cu", "Cu", "Cu", "Cu", "Cu", "Cu", "Cu", "Cu"], "cell": [[7.587539, -2.52918, 0.0], [2.52918, 7.587539, 0.0], [0.0, 0.0, 18.470154]], "positions": [[7.261656, 2.404228, 14.941692], [2.287667, 2.34322, 14.941692], [2.275986, 4.945088, 14.718425], [9.851844, 5.017777, 14.941692], [7.407034, -0.10159, 14.941692], [8.618643, 3.662441, 16.676034], [3.520868, 3.698556, 16.676034], [6.051698, 1.131611, 16.676034], [1.011396, 1.151319, 16.74681], [8.616992, 1.171027, 16.676034], [9.851674, 4.936952, 0.010568], [7.326209, -0.10142, 0.010568], [7.342481, 2.404058, 0.010568], [2.287837, 2.424045, 0.010568], [2.275986, 4.945088, 0.010568], [1.011396, 1.151319, 1.74448], [8.616992, 1.171027, 1.815255], [8.618643, 3.662441, 1.815255], [3.520868, 3.698556, 1.815255], [6.051698, 1.131611, 1.815255], [2.287667, 2.34322, 3.549598], [2.275986, 4.945088, 3.772865], [4.793484, 2.488598, 3.549598], [7.407034, -0.10159, 3.549598], [7.261656, 2.404228, 3.549598], [8.144241, 2.110033, 12.784675], [2.581862, 3.225805, 12.784675], [9.557648, 4.135192, 12.784675], [6.524449, 0.192605, 12.784675], [1.011396, 1.151319, 13.007942], [2.275986, 4.945088, 10.979556], [4.32593, 3.430202, 11.050332], [6.320052, 1.936674, 11.050332], [8.348638, 0.365964, 11.050332], [7.81358, 3.930795, 11.050332], [6.58921, 0.144246, 9.245645], [1.011396, 1.151319, 9.245645], [8.07948, 2.158392, 9.245645], [2.533503, 3.161043, 9.245645], [9.606008, 4.199954, 9.245645], [8.348638, 0.365964, 7.440958], [2.755221, 1.401616, 7.440958], [2.275986, 4.945088, 7.511734], [4.32593, 3.430202, 7.440958], [6.320052, 1.936674, 7.440958], [2.581862, 3.225805, 5.706615], [9.557648, 4.135192, 5.706615], [6.524449, 0.192605, 5.706615], [1.011396, 1.151319, 5.483348], [8.144241, 2.110033, 5.706615], [2.203297, -0.124952, 14.941692], [7.346026, 4.872399, 14.941692], [4.805165, -0.113271, 14.718425], [4.793484, 2.488598, 14.941692], [4.877854, 4.956769, 14.941692], [3.560284, 1.133261, 16.676034], [6.050047, -1.359803, 16.676034], [3.522518, 6.18997, 16.676034], [6.069755, 3.680498, 16.74681], [6.087813, 6.229386, 16.676034], [4.793315, 2.407773, 0.010568], [4.797029, 4.956939, 0.010568], [2.284122, -0.125121, 0.010568], [7.346196, 4.953224, 0.010568], [4.805165, -0.113271, 0.010568], [6.069755, 3.680498, 1.74448], [6.087813, 6.229386, 1.815255], [3.560284, 1.133261, 1.815255], [6.050047, -1.359803, 1.815255], [3.522518, 6.18997, 1.815255], [7.346026, 4.872399, 3.549598], [4.805165, -0.113271, 3.772865], [9.851844, 5.017777, 3.549598], [4.877854, 4.956769, 3.549598], [2.203297, -0.124952, 3.549598], [3.085882, -0.419147, 12.784675], [7.640221, 5.754985, 12.784675], [4.499289, 1.606012, 12.784675], [3.995269, 5.250964, 12.784675], [6.069755, 3.680498, 13.007942], [4.805165, -0.113271, 10.979556], [6.85511, -1.628157, 11.050332], [3.790872, 6.995033, 11.050332], [5.819459, 5.424323, 11.050332], [2.755221, 1.401616, 11.050332], [4.060031, 5.202605, 9.245645], [6.069755, 3.680498, 9.245645], [3.021121, -0.370788, 9.245645], [7.591862, 5.690223, 9.245645], [4.547649, 1.670774, 9.245645], [5.819459, 5.424323, 7.440958], [7.81358, 3.930795, 7.440958], [4.805165, -0.113271, 7.511734], [6.85511, -1.628157, 7.440958], [3.790872, 6.995033, 7.440958], [7.640221, 5.754985, 5.706615], [4.499289, 1.606012, 5.706615], [3.995269, 5.250964, 5.706615], [6.069755, 3.680498, 5.483348], [3.085882, -0.419147, 5.706615]]}, "relaxed_by_dft_angstrom": {"symbols": ["Cu", "Cu", "Cu", "Cu", "Cu", "Cu", "Cu", "Cu", "Cu", "Cu", "Cu", "Cu", "Cu", "Cu", "Cu", "Cu", "Cu", "Cu", "Cu", "Cu", "Cu", "Cu", "Cu", "Cu", "Cu", "Cu", "Cu", "Cu", "Cu", "Cu", "Cu", "Cu", "Cu", "Cu", "Cu", "Cu", "Cu", "Cu", "Cu", "Cu", "Cu", "Cu", "Cu", "Cu", "Cu", "Cu", "Cu", "Cu", "Cu", "Cu", "Cu", "Cu", "Cu", "Cu", "Cu", "Cu", "Cu", "Cu", "Cu", "Cu", "Cu", "Cu", "Cu", "Cu", "Cu", "Cu", "Cu", "Cu", "Cu", "Cu", "Cu", "Cu", "Cu", "Cu", "Cu", "Cu", "Cu", "Cu", "Cu", "Cu", "Cu", "Cu", "Cu", "Cu", "Cu", "Cu", "Cu", "Cu", "Cu", "Cu", "Cu", "Cu", "Cu", "Cu", "Cu", "Cu", "Cu", "Cu", "Cu", "Cu"], "cell": [[7.587539, -2.52918, 0.0], [2.52918, 7.587539, 0.0], [0.0, 0.0, 18.470154]], "positions": [[7.261656, 2.404228, 14.941692], [2.287667, 2.34322, 14.941692], [2.275986, 4.945088, 14.718425], [9.851844, 5.017777, 14.941692], [7.407034, -0.10159, 14.941692], [8.618643, 3.662441, 16.676035], [3.520868, 3.698556, 16.676035], [6.051698, 1.131611, 16.676035], [1.011396, 1.151319, 16.74681], [8.616992, 1.171027, 16.676035], [9.851674, 4.936952, 0.010568], [7.326209, -0.10142, 0.010568], [7.342481, 2.404058, 0.010568], [2.287836, 2.424045, 0.010568], [2.275986, 4.945088, 0.010568], [1.011396, 1.151319, 1.744479], [8.616992, 1.171027, 1.815255], [8.618643, 3.662441, 1.815255], [3.520868, 3.698556, 1.815255], [6.051698, 1.131611, 1.815255], [2.287667, 2.34322, 3.549598], [2.275986, 4.945088, 3.772865], [4.793484, 2.488598, 3.549598], [7.407034, -0.10159, 3.549598], [7.261656, 2.404228, 3.549598], [8.144241, 2.110032, 12.784675], [2.581862, 3.225805, 12.784675], [9.557649, 4.135192, 12.784675], [6.524449, 0.192605, 12.784675], [1.011396, 1.151319, 13.007942], [2.275986, 4.945088, 10.979556], [4.32593, 3.430202, 11.050332], [6.320052, 1.936674, 11.050332], [8.348638, 0.365964, 11.050332], [7.81358, 3.930795, 11.050332], [6.58921, 0.144246, 9.245645], [1.011396, 1.151319, 9.245645], [8.07948, 2.158392, 9.245645], [2.533503, 3.161043, 9.245645], [9.606008, 4.199954, 9.245645], [8.348638, 0.365964, 7.440958], [2.755221, 1.401616, 7.440958], [2.275986, 4.945088, 7.511733], [4.32593, 3.430202, 7.440958], [6.320052, 1.936674, 7.440958], [2.581862, 3.225805, 5.706615], [9.557649, 4.135192, 5.706615], [6.524449, 0.192605, 5.706615], [1.011396, 1.151319, 5.483348], [8.144241, 2.110032, 5.706615], [2.203297, -0.124952, 14.941692], [7.346026, 4.872399, 14.941692], [4.805165, -0.113271, 14.718425], [4.793484, 2.488598, 14.941692], [4.877854, 4.956769, 14.941692], [3.560283, 1.133261, 16.676035], [6.050047, -1.359803, 16.676035], [3.522518, 6.18997, 16.676035], [6.069755, 3.680498, 16.74681], [6.087813, 6.229386, 16.676035], [4.793315, 2.407773, 0.010568], [4.797029, 4.956939, 0.010568], [2.284122, -0.125122, 0.010568], [7.346196, 4.953224, 0.010568], [4.805165, -0.113271, 0.010568], [6.069755, 3.680498, 1.744479], [6.087813, 6.229386, 1.815255], [3.560283, 1.133261, 1.815255], [6.050047, -1.359803, 1.815255], [3.522518, 6.18997, 1.815255], [7.346026, 4.872399, 3.549598], [4.805165, -0.113271, 3.772865], [9.851844, 5.017777, 3.549598], [4.877854, 4.956769, 3.549598], [2.203297, -0.124952, 3.549598], [3.085882, -0.419147, 12.784675], [7.640221, 5.754985, 12.784675], [4.499289, 1.606012, 12.784675], [3.995269, 5.250964, 12.784675], [6.069755, 3.680498, 13.007942], [4.805165, -0.113271, 10.979556], [6.85511, -1.628158, 11.050332], [3.790872, 6.995033, 11.050332], [5.819459, 5.424323, 11.050332], [2.755221, 1.401616, 11.050332], [4.060031, 5.202605, 9.245645], [6.069755, 3.680498, 9.245645], [3.02112, -0.370788, 9.245645], [7.591862, 5.690223, 9.245645], [4.547648, 1.670774, 9.245645], [5.819459, 5.424323, 7.440958], [7.81358, 3.930795, 7.440958], [4.805165, -0.113271, 7.511733], [6.85511, -1.628158, 7.440958], [3.790872, 6.995033, 7.440958], [7.640221, 5.754985, 5.706615], [4.499289, 1.606012, 5.706615], [3.995269, 5.250964, 5.706615], [6.069755, 3.680498, 5.483348], [3.085882, -0.419147, 5.706615]]}}, {"cell": "Σ5(100) twist boundary with one Ba", "site": "in place of one Cu, with the grains slid, 25 neighbours at 2.86–3.89 Å and the next at 4.27", "energy_from_the_grain_eV": -2.639, "k_mesh": [4, 4, 2], "energy_eV": -662448.3446853219, "stress_GPa": [[-2.4624, -0.1688, -0.7256], [-0.1688, -2.4337, 0.3371], [-0.7256, 0.3371, -2.9612]], "total_site_moment_bohr_magnetons": 0.0, "start_made_by": "relaxation in the learned potential PET-OMat", "start_angstrom": {"symbols": ["Cu", "Cu", "Cu", "Cu", "Cu", "Cu", "Cu", "Cu", "Cu", "Cu", "Cu", "Cu", "Cu", "Cu", "Cu", "Cu", "Cu", "Cu", "Cu", "Cu", "Cu", "Cu", "Cu", "Cu", "Cu", "Cu", "Cu", "Cu", "Cu", "Cu", "Cu", "Cu", "Cu", "Cu", "Cu", "Cu", "Cu", "Cu", "Cu", "Cu", "Cu", "Cu", "Cu", "Cu", "Cu", "Cu", "Cu", "Cu", "Cu", "Cu", "Cu", "Cu", "Cu", "Cu", "Cu", "Ba", "Cu", "Cu", "Cu", "Cu", "Cu", "Cu", "Cu", "Cu", "Cu", "Cu", "Cu", "Cu", "Cu", "Cu", "Cu", "Cu", "Cu", "Cu", "Cu", "Cu", "Cu", "Cu", "Cu", "Cu", "Cu", "Cu", "Cu", "Cu", "Cu", "Cu", "Cu", "Cu", "Cu", "Cu", "Cu", "Cu", "Cu", "Cu", "Cu", "Cu", "Cu", "Cu", "Cu", "Cu"], "cell": [[7.587539, -2.52918, 0.0], [2.52918, 7.587539, 0.0], [0.0, 0.0, 18.470154]], "positions": [[6.714619, 2.452866, 14.98196], [1.279814, 2.864461, 14.414603], [2.603203, 4.82077, 14.6316], [8.507297, 3.928358, 14.494762], [6.832599, 0.187758, 15.413599], [8.016102, 3.86904, 16.813575], [3.22274, 4.091275, 16.825898], [5.777811, 1.360098, 17.086657], [0.427142, 1.376257, 16.918797], [8.386078, 1.443126, 16.685412], [9.30686, 5.119789, 0.101574], [6.861593, 0.033627, 0.205982], [6.924539, 2.655728, 0.217128], [1.812891, 2.632375, 0.065531], [1.807963, 5.179156, 0.110305], [0.535577, 1.340268, 1.893997], [8.130561, 1.345923, 1.90055], [8.08402, 3.919275, 1.97463], [2.995614, 3.839872, 1.913321], [5.537128, 1.368065, 1.826121], [1.652106, 2.602746, 3.794886], [1.784326, 5.195666, 3.630859], [4.308941, 2.651617, 3.661185], [6.744487, 0.109875, 3.538057], [6.847779, 2.528642, 3.667866], [8.550456, 2.054543, 12.77592], [3.052465, 3.016987, 12.771168], [10.193187, 3.994245, 12.723823], [7.062585, -0.064587, 12.840899], [1.569435, 0.958665, 12.785337], [2.789023, 4.73877, 10.968125], [4.839883, 3.199204, 11.001933], [6.833835, 1.705397, 11.035765], [8.855584, 0.210299, 11.040371], [8.365372, 3.712258, 10.967532], [7.105571, -0.05815, 9.242413], [1.564478, 0.969055, 9.236887], [8.624087, 1.948248, 9.232442], [3.072686, 2.958446, 9.245104], [10.140214, 3.979646, 9.228977], [8.912367, 0.198291, 7.504301], [3.365498, 1.193078, 7.42919], [2.81038, 4.743493, 7.455942], [4.849558, 3.173307, 7.477948], [6.85664, 1.690287, 7.465117], [3.096706, 3.013572, 5.707475], [10.26336, 3.9293, 5.592571], [7.180386, -0.142888, 5.781944], [1.575905, 0.999744, 5.767204], [8.554244, 1.889316, 5.678047], [-0.011549, 0.608531, 14.604489], [6.424077, 5.082247, 14.875809], [5.09893, -0.604392, 14.306221], [4.620863, 3.561053, 14.577706], [4.361681, 6.47344, 14.547099], [3.229552, 1.24594, 15.730484], [5.400926, -1.257899, 16.720899], [2.88377, 6.534679, 16.565122], [5.598793, 3.747153, 16.841554], [5.365214, 6.145975, 16.827415], [4.288921, 2.62214, 0.13699], [4.288425, 5.130644, 0.238634], [1.740946, 0.061148, 0.064322], [6.802989, 5.13939, 0.136942], [4.261271, 0.051862, 0.095207], [5.589466, 3.885736, 1.948071], [5.564287, 6.420204, 1.89477], [2.998561, 1.356386, 1.886365], [5.529986, -1.21992, 1.91017], [3.000818, 6.451002, 1.883752], [6.712209, 5.165012, 3.810577], [4.310698, 0.144716, 3.60155], [9.403441, 5.227129, 3.705227], [4.211377, 5.152601, 3.56916], [1.808843, 0.003861, 3.674169], [3.459882, -0.608508, 12.695273], [8.125096, 5.436377, 12.648761], [5.089751, 1.504967, 12.935078], [4.559843, 4.993469, 12.659492], [6.552907, 3.53546, 12.80463], [5.328519, -0.285368, 11.049751], [7.373439, -1.808789, 10.985726], [4.312134, 6.780458, 10.939345], [6.343454, 5.232454, 10.93684], [3.323486, 1.226933, 11.044322], [4.577535, 4.976247, 9.217489], [6.617078, 3.451219, 9.219566], [3.584783, -0.542172, 9.243515], [8.136954, 5.51173, 9.241647], [5.090345, 1.441429, 9.247733], [6.387956, 5.260992, 7.522334], [8.417332, 3.711372, 7.441222], [5.343144, -0.307326, 7.452286], [7.381463, -1.871677, 7.486608], [4.337919, 6.768394, 7.486981], [8.149385, 5.520237, 5.732682], [5.206915, 1.403106, 5.566216], [4.661497, 4.940257, 5.811678], [6.629412, 3.530348, 5.765606], [3.511523, -0.627903, 5.675166]]}, "relaxed_by_dft_angstrom": {"symbols": ["Cu", "Cu", "Cu", "Cu", "Cu", "Cu", "Cu", "Cu", "Cu", "Cu", "Cu", "Cu", "Cu", "Cu", "Cu", "Cu", "Cu", "Cu", "Cu", "Cu", "Cu", "Cu", "Cu", "Cu", "Cu", "Cu", "Cu", "Cu", "Cu", "Cu", "Cu", "Cu", "Cu", "Cu", "Cu", "Cu", "Cu", "Cu", "Cu", "Cu", "Cu", "Cu", "Cu", "Cu", "Cu", "Cu", "Cu", "Cu", "Cu", "Cu", "Cu", "Cu", "Cu", "Cu", "Cu", "Ba", "Cu", "Cu", "Cu", "Cu", "Cu", "Cu", "Cu", "Cu", "Cu", "Cu", "Cu", "Cu", "Cu", "Cu", "Cu", "Cu", "Cu", "Cu", "Cu", "Cu", "Cu", "Cu", "Cu", "Cu", "Cu", "Cu", "Cu", "Cu", "Cu", "Cu", "Cu", "Cu", "Cu", "Cu", "Cu", "Cu", "Cu", "Cu", "Cu", "Cu", "Cu", "Cu", "Cu", "Cu"], "cell": [[7.587539, -2.52918, 0.0], [2.52918, 7.587539, 0.0], [0.0, 0.0, 18.470154]], "positions": [[6.724589, 2.459722, 14.993468], [1.272905, 2.874392, 14.421214], [2.606341, 4.820731, 14.63077], [8.513969, 3.933751, 14.490787], [6.828987, 0.193513, 15.431811], [8.014389, 3.875903, 16.810179], [3.205962, 4.08813, 16.831675], [5.760962, 1.366379, 17.098923], [0.42239, 1.374727, 16.924149], [8.368662, 1.447354, 16.713789], [9.304553, 5.118423, 0.105505], [6.860872, 0.035481, 0.19681], [6.923892, 2.661674, 0.215877], [1.809844, 2.632756, 0.073887], [1.803756, 5.18559, 0.120875], [0.53107, 1.340147, 1.89364], [8.126518, 1.343319, 1.898911], [8.084905, 3.918449, 1.977955], [2.993628, 3.84632, 1.914796], [5.538872, 1.366745, 1.822055], [1.657371, 2.599914, 3.79293], [1.781511, 5.191744, 3.629253], [4.298943, 2.645802, 3.659097], [6.745634, 0.111199, 3.53805], [6.841815, 2.530108, 3.6638], [8.562788, 2.056708, 12.76785], [3.049696, 3.022891, 12.771301], [10.196189, 3.995545, 12.716403], [7.074162, -0.067456, 12.836519], [1.570151, 0.95671, 12.780734], [2.794544, 4.738897, 10.963645], [4.841216, 3.197642, 11.000516], [6.836236, 1.703504, 11.032269], [8.860871, 0.210463, 11.035775], [8.366698, 3.709637, 10.959163], [7.105536, -0.05767, 9.241559], [1.570177, 0.96802, 9.237374], [8.62649, 1.948691, 9.22977], [3.074568, 2.955704, 9.243467], [10.140459, 3.981833, 9.228119], [8.910165, 0.198784, 7.50564], [3.364968, 1.193417, 7.4281], [2.809428, 4.74449, 7.456882], [4.850391, 3.175875, 7.477177], [6.856275, 1.690703, 7.464058], [3.09473, 3.014978, 5.711975], [10.259157, 3.929563, 5.592441], [7.180763, -0.139984, 5.778538], [1.573269, 0.999771, 5.770226], [8.553262, 1.891994, 5.677587], [-0.013301, 0.617692, 14.599253], [6.424497, 5.086689, 14.877767], [5.129777, -0.624493, 14.292493], [4.629391, 3.563435, 14.572233], [4.351866, 6.469824, 14.542853], [3.230693, 1.237791, 15.707354], [5.396022, -1.250888, 16.734698], [2.892693, 6.532773, 16.575187], [5.592337, 3.751484, 16.843825], [5.370512, 6.147109, 16.834822], [4.286004, 2.630643, 0.146757], [4.284903, 5.131473, 0.23228], [1.735704, 0.058643, 0.067008], [6.802732, 5.136351, 0.144036], [4.255523, 0.04998, 0.10343], [5.583151, 3.884199, 1.949782], [5.559435, 6.41474, 1.896406], [2.997061, 1.352941, 1.887888], [5.532626, -1.215249, 1.905348], [3.005612, 6.451009, 1.890127], [6.721671, 5.165179, 3.805331], [4.311984, 0.139155, 3.597909], [9.401341, 5.225862, 3.703366], [4.212401, 5.150649, 3.572345], [1.809282, 0.005151, 3.678985], [3.465604, -0.617992, 12.701426], [8.126056, 5.425207, 12.633436], [5.09404, 1.50008, 12.922348], [4.56287, 4.990512, 12.658906], [6.558597, 3.52732, 12.806339], [5.329743, -0.288259, 11.049264], [7.376722, -1.808403, 10.979973], [4.316285, 6.778752, 10.938367], [6.34099, 5.22893, 10.93214], [3.327243, 1.224717, 11.05011], [4.577115, 4.975409, 9.216239], [6.617296, 3.448682, 9.21747], [3.58627, -0.541527, 9.242651], [8.134898, 5.511844, 9.240386], [5.089506, 1.440669, 9.245624], [6.386713, 5.260079, 7.521314], [8.414596, 3.713182, 7.439522], [5.344469, -0.307873, 7.451011], [7.38225, -1.868129, 7.488779], [4.338338, 6.767742, 7.487608], [8.151292, 5.520849, 5.734482], [5.202518, 1.404401, 5.56518], [4.660024, 4.942654, 5.810514], [6.627524, 3.53155, 5.761035], [3.512537, -0.626017, 5.675044]]}}, {"cell": "Σ5(100) twist boundary with one Ba", "site": "in place of one Cu, 0.3 Å from site 1, with like sites only 2.35 Å apart, 10 neighbours at 2.57–3.02 Å and the next at 3.18", "energy_from_the_grain_eV": -2.198, "k_mesh": [4, 4, 2], "energy_eV": -662447.8286778674, "stress_GPa": [[-1.4047, -0.1638, -0.171], [-0.1638, -1.5081, 0.1216], [-0.171, 0.1216, -3.4956]], "total_site_moment_bohr_magnetons": 0.0, "start_made_by": "relaxation in the learned potential PET-OMat", "start_angstrom": {"symbols": ["Cu", "Cu", "Cu", "Cu", "Cu", "Cu", "Cu", "Cu", "Cu", "Cu", "Cu", "Cu", "Cu", "Cu", "Cu", "Cu", "Cu", "Cu", "Cu", "Cu", "Cu", "Cu", "Cu", "Cu", "Cu", "Cu", "Cu", "Cu", "Cu", "Cu", "Cu", "Cu", "Cu", "Cu", "Cu", "Cu", "Cu", "Cu", "Cu", "Cu", "Cu", "Cu", "Cu", "Cu", "Cu", "Cu", "Cu", "Cu", "Cu", "Cu", "Cu", "Cu", "Cu", "Ba", "Cu", "Cu", "Cu", "Cu", "Cu", "Cu", "Cu", "Cu", "Cu", "Cu", "Cu", "Cu", "Cu", "Cu", "Cu", "Cu", "Cu", "Cu", "Cu", "Cu", "Cu", "Cu", "Cu", "Cu", "Cu", "Cu", "Cu", "Cu", "Cu", "Cu", "Cu", "Cu", "Cu", "Cu", "Cu", "Cu", "Cu", "Cu", "Cu", "Cu", "Cu", "Cu", "Cu", "Cu", "Cu", "Cu"], "cell": [[7.587539, -2.52918, 0.0], [2.52918, 7.587539, 0.0], [0.0, 0.0, 18.470154]], "positions": [[7.688819, 2.053012, 15.112553], [1.860121, 2.582439, 14.967585], [2.519899, 4.984548, 14.719429], [9.988999, 4.923668, 15.003582], [7.104781, -0.294987, 14.95438], [8.747105, 3.564892, 16.750924], [3.504275, 3.713489, 16.82591], [6.145249, 0.991841, 16.862072], [1.001049, 1.115786, 16.841241], [8.652677, 1.053444, 16.984697], [9.901178, 4.866402, 0.093704], [7.353154, -0.216382, 0.168502], [7.384022, 2.368573, 0.11443], [2.343716, 2.350363, 0.152985], [2.339311, 4.92612, 0.138043], [1.060517, 1.087419, 1.835964], [8.666753, 1.116738, 1.885324], [8.660043, 3.61309, 1.894705], [3.576324, 3.642916, 1.884947], [6.083732, 1.079385, 1.863318], [2.352345, 2.280903, 3.608355], [2.28216, 4.914371, 3.806584], [4.853355, 2.43145, 3.569545], [7.442489, -0.148005, 3.59288], [7.286776, 2.340167, 3.574312], [8.055723, 2.279118, 12.790411], [2.446526, 3.259078, 12.708925], [9.538458, 4.217482, 12.790704], [6.492526, 0.29183, 12.733905], [0.958544, 1.194944, 13.00598], [2.198082, 5.023642, 10.94864], [4.239184, 3.573997, 10.945545], [6.35811, 2.051733, 10.94907], [8.263086, 0.483914, 10.997875], [7.850753, 4.056457, 10.938885], [6.561269, 0.219778, 9.18417], [0.923669, 1.212701, 9.1703], [8.05403, 2.240618, 9.174695], [2.461403, 3.231797, 9.206108], [9.578502, 4.265004, 9.171076], [8.299132, 0.427292, 7.402936], [2.704972, 1.475353, 7.443633], [2.242789, 5.004482, 7.471102], [4.273512, 3.486004, 7.431879], [6.259145, 1.997789, 7.435454], [2.532137, 3.283166, 5.713645], [9.485157, 4.188529, 5.700731], [6.471815, 0.28113, 5.683054], [0.988244, 1.180052, 5.492016], [8.107344, 2.171765, 5.727563], [2.275158, 0.144302, 14.986271], [7.589382, 4.44608, 14.722142], [4.68227, -0.605716, 14.827823], [4.795132, 2.389306, 14.642393], [5.251489, 5.368378, 14.729373], [3.516578, 1.062788, 16.886567], [6.05145, -1.528451, 16.761176], [3.658387, 6.154136, 16.692144], [6.245815, 3.698885, 16.796579], [6.117003, 6.173569, 16.829023], [4.858776, 2.377813, 0.038541], [4.861354, 4.892232, 0.080217], [2.285094, -0.208655, 0.136368], [7.415592, 4.89628, 0.131915], [4.838481, -0.187801, 0.109185], [6.114168, 3.633693, 1.814262], [6.130742, 6.16443, 1.895745], [3.609269, 1.073807, 1.875204], [6.076514, -1.415808, 1.917233], [3.569061, 6.118543, 1.898094], [7.408647, 4.800778, 3.635677], [4.810043, -0.13895, 3.805477], [9.917142, 4.968442, 3.573592], [4.919858, 4.893036, 3.598396], [2.24003, -0.191706, 3.595449], [3.038222, -0.371341, 12.770229], [7.645354, 5.846515, 12.739667], [4.416571, 1.59076, 12.203478], [3.955578, 5.26476, 12.726727], [6.13136, 3.936946, 12.667975], [4.816593, -0.191105, 10.838036], [6.873004, -1.562811, 11.013272], [3.718907, 7.011433, 11.008337], [5.764275, 5.548885, 10.915655], [2.52342, 1.432869, 10.94668], [3.990034, 5.277955, 9.180853], [6.023735, 3.756329, 9.196503], [2.953905, -0.301006, 9.181392], [7.576385, 5.732822, 9.138063], [4.483985, 1.732495, 9.264499], [5.761089, 5.477255, 7.416114], [7.761222, 3.983575, 7.408707], [4.764356, -0.03011, 7.507311], [6.811535, -1.554981, 7.37949], [3.736621, 7.060021, 7.399364], [7.569077, 5.823445, 5.72681], [4.428267, 1.667044, 5.714565], [3.958778, 5.326626, 5.683457], [6.034951, 3.691588, 5.506403], [3.054368, -0.339173, 5.751193]]}, "relaxed_by_dft_angstrom": {"symbols": ["Cu", "Cu", "Cu", "Cu", "Cu", "Cu", "Cu", "Cu", "Cu", "Cu", "Cu", "Cu", "Cu", "Cu", "Cu", "Cu", "Cu", "Cu", "Cu", "Cu", "Cu", "Cu", "Cu", "Cu", "Cu", "Cu", "Cu", "Cu", "Cu", "Cu", "Cu", "Cu", "Cu", "Cu", "Cu", "Cu", "Cu", "Cu", "Cu", "Cu", "Cu", "Cu", "Cu", "Cu", "Cu", "Cu", "Cu", "Cu", "Cu", "Cu", "Cu", "Cu", "Cu", "Ba", "Cu", "Cu", "Cu", "Cu", "Cu", "Cu", "Cu", "Cu", "Cu", "Cu", "Cu", "Cu", "Cu", "Cu", "Cu", "Cu", "Cu", "Cu", "Cu", "Cu", "Cu", "Cu", "Cu", "Cu", "Cu", "Cu", "Cu", "Cu", "Cu", "Cu", "Cu", "Cu", "Cu", "Cu", "Cu", "Cu", "Cu", "Cu", "Cu", "Cu", "Cu", "Cu", "Cu", "Cu", "Cu", "Cu"], "cell": [[7.587539, -2.52918, 0.0], [2.52918, 7.587539, 0.0], [0.0, 0.0, 18.470154]], "positions": [[7.701309, 2.06048, 15.107485], [1.869282, 2.586661, 14.975511], [2.518438, 4.995799, 14.710769], [9.986021, 4.931115, 15.002379], [7.118724, -0.287589, 14.963299], [8.747002, 3.570554, 16.752789], [3.496613, 3.71292, 16.831635], [6.148916, 0.992686, 16.86619], [1.000388, 1.115616, 16.847141], [8.648931, 1.056504, 16.982388], [9.901582, 4.864715, 0.09598], [7.35187, -0.215118, 0.170237], [7.385423, 2.365362, 0.118251], [2.341544, 2.350913, 0.15037], [2.336122, 4.927611, 0.14041], [1.062626, 1.084555, 1.831961], [8.664239, 1.11408, 1.883109], [8.654164, 3.612723, 1.898081], [3.577125, 3.643892, 1.882418], [6.080283, 1.08136, 1.863642], [2.34955, 2.28431, 3.606289], [2.280648, 4.911893, 3.808284], [4.849132, 2.429845, 3.567843], [7.439266, -0.149973, 3.589017], [7.285127, 2.339491, 3.578746], [8.048974, 2.284287, 12.779294], [2.431094, 3.262717, 12.706408], [9.536987, 4.218141, 12.789853], [6.506463, 0.271543, 12.733308], [0.967402, 1.191213, 13.00357], [2.200772, 5.024883, 10.940925], [4.234232, 3.553866, 10.949377], [6.345391, 2.038611, 10.952339], [8.266095, 0.476707, 10.994507], [7.850174, 4.052256, 10.936292], [6.562403, 0.216388, 9.185001], [0.929412, 1.214245, 9.171908], [8.051486, 2.235831, 9.178086], [2.459945, 3.229911, 9.20475], [9.579527, 4.267547, 9.168518], [8.301131, 0.429882, 7.40119], [2.706135, 1.471641, 7.440654], [2.244847, 5.00604, 7.475321], [4.272443, 3.485981, 7.434724], [6.259208, 1.997305, 7.438179], [2.532811, 3.281394, 5.715303], [9.49063, 4.191188, 5.702222], [6.478408, 0.281372, 5.681767], [0.987559, 1.182951, 5.49075], [8.107942, 2.17889, 5.732744], [2.270959, 0.146926, 14.98659], [7.58932, 4.454832, 14.721559], [4.695103, -0.594873, 14.823382], [4.800206, 2.407214, 14.64915], [5.258458, 5.389814, 14.7068], [3.514827, 1.059065, 16.885191], [6.053879, -1.523965, 16.764115], [3.656497, 6.152577, 16.689454], [6.247966, 3.69752, 16.810386], [6.119161, 6.170537, 16.815104], [4.854907, 2.37561, 0.039673], [4.860899, 4.895342, 0.078436], [2.286631, -0.212436, 0.132797], [7.417374, 4.897464, 0.132789], [4.835908, -0.18975, 0.107259], [6.112878, 3.632375, 1.814065], [6.127845, 6.161545, 1.892375], [3.606431, 1.07284, 1.874233], [6.077799, -1.416774, 1.915098], [3.566054, 6.119164, 1.898319], [7.402131, 4.804735, 3.637033], [4.812544, -0.142946, 3.802217], [9.91396, 4.966469, 3.571919], [4.913468, 4.893355, 3.596708], [2.23995, -0.190932, 3.594891], [3.029138, -0.38612, 12.770703], [7.635254, 5.845141, 12.73534], [4.415295, 1.581943, 12.250325], [3.949716, 5.256382, 12.712235], [6.126224, 3.932935, 12.656533], [4.807437, -0.175198, 10.840883], [6.866309, -1.565485, 11.009233], [3.716332, 7.018093, 11.004664], [5.761495, 5.546568, 10.914092], [2.544167, 1.430136, 10.947934], [3.992025, 5.274572, 9.183373], [6.024066, 3.754381, 9.200801], [2.952075, -0.306536, 9.17782], [7.576183, 5.737127, 9.146429], [4.482453, 1.731847, 9.25642], [5.765765, 5.477304, 7.416546], [7.766372, 3.984527, 7.416358], [4.766736, -0.031543, 7.505953], [6.812727, -1.552892, 7.383472], [3.738081, 7.059279, 7.399235], [7.575334, 5.821189, 5.729467], [4.433037, 1.667038, 5.715168], [3.962621, 5.322731, 5.688283], [6.035195, 3.696605, 5.508618], [3.057002, -0.341423, 5.747262]]}}], "run_times": ["r²SCAN equation of state in the DFT code (1 atoms): 16 s on 16 vCPUs (Intel Xeon).", "vibrations with the learned potential PET-OMat (108 atoms): 66 s on 16 vCPUs (Intel Xeon).", "search for sites, and vibrations, with the learned potential PET-OMat, 4 runs (88 to 108 atoms): 143 to 520 s each on 16 vCPUs (AMD EPYC).", "r²SCAN relaxation, 13 runs (88 to 108 atoms): 35 to 570 s each on 16 vCPUs (AMD EPYC, Intel Xeon).", "search for the boundary's structure with the learned potential PET-OMat, 3 runs (88 to 100 atoms): 44 to 54 s each on 16 vCPUs (Intel Xeon)."]}